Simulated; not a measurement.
{"series": "XPS shifts: added H atoms in amorphous In–Ga oxide (In:Ga = 1:1)", "what_changes": "the site", "about": "These values are gathered from the members' own records, and the series may have further members that aren't given here. A pair of members is compared in the methods that have both. The methods disagree on it if two put it in opposite orders, each by more than any stated margin, and it's otherwise too close to tell if one is within that margin. Signs are counted likewise. A percentage is null where the mean size is within the margin. Agreement between methods doesn't show that they're right.", "quantities": [{"quantity": "the change from the perfect film in the mean initial-state shift of the O within 4 Å of the defect at charge −1, in eV", "methods_and_checks": ["Plane-wave PAW DFT in VASP 6.6.1, with the potentials In_d, Ga_d_GW, Zn, O and H, at 450 eV, in a periodic amorphous cell of about 72 metal atoms, made self-consistent at the one k-point (¼, ¼, ¼). Each run begins with a rough one in PBEsol, which in a charged cell gives a BRMIX warning, as it starts from neutral atoms. Every run is a single point at a structure that r²SCAN relaxed in our DFT code, in a cell that a learned potential had quenched. A defect's structure is a minimum from a search about one site. It needn't be the lowest there, nor its charge the stable one. The cell has one defect for about 100 O, and a uniform background cancels any charge. Its O are matched to the perfect film's by the least movement, which also names any vacant site, and a distance from the defect is from the nearest of that site and its H. r²SCAN and LAK are meta-GGAs, and HSE06 is a screened hybrid. A shift is a core electron's binding energy, as XPS sees it, less its element's mean in the perfect cell. An initial-state shift has no hole, and is that of the depth of r²SCAN's 1s level, for the metals too. A shift with the hole comes from the cost in total energy of taking an electron from one atom's O 1s, In 3d, Ga 2p or Zn 2p shell and out of the cell, while the valence electrons relax, without spin, and the atoms and the other core electrons are held. That cost less the 1s level's depth is set against its mean over eight O, or two atoms of that metal, drawn at random from the perfect cell, and the difference is added to the initial-state shift. A defect's cell is aligned with the perfect one on the levels of the half of the atoms that lie furthest from the defect. The atoms described are any hydroxyl's O, the nearest metal to any H on metal and, where electrons are trapped, the nearby metal or pair of metals whose spheres gain most s electrons in r²SCAN. Beside an H, those must also match the metals that hold the electrons in our DFT code. If that leaves no O or no metal, the most changed one is added, which is that within 4 Å whose 1s level the defect moves most, up or down. In, Ga and Zn count as bonded to O within 2.65, 2.35 and 2.5 Å, and to H within 2.45, 2.2 and 2.25, and H to O within 1.3. An initial-state shift can have the wrong sign beside a defect: in our first 450 or so defects, r²SCAN's hole added 0.4 to 1.0 eV at a hydroxyl, and took 0.3 to 1.0 eV from a metal with trapped electrons, 0.2 ± 0.1 from a hydride's metal and 0.1 ± 0.2 from an O beside a vacancy. Beside a charged defect that was alone, with no free carriers, the shifts would be roughly 0.2 eV higher for each positive charge and lower for each negative one, which can be 100% of them, and that isn't added. The few drawn atoms leave the zero of the shifts with a hole unsure by about 0.04 eV, or 8% of a shift of 0.5 eV. In five defects' cells, a cutoff of 600 eV or four k-points moved r²SCAN's shifts by at most 0.01 eV, or 2% of their mean size. Between gases, such shifts were within about 5% of those of PySCF with all electrons, though each metal had only two or three gases. No larger cell was tried, and no second code has repeated a film. Against hydroxyls' measured O 1s shifts in eight crystalline hydroxides and oxyhydroxides, r²SCAN's were 14% (0.16 eV) off on average, mostly too small, which passes our bar of 25%. LAK's and HSE06's were 12% off. In amorphous InGaZnO₄, ZnGa₂O₄ and ZnAl₂O₄, seven separations of O 1s from a metal's line, less the same in that metal's own oxide, were 92% (0.23 eV) off in r²SCAN, which misses that bar, though the sources themselves scatter by 0.1 to 0.3 eV. The shifts of metal–metal bonds in GaSe and InSe had the right sign and were 33% too small, but are too few for a test. No shift at a vacancy or a hydride was checked."], "members": [{"member": "cell 1, site 124", "note": "Its form is of a sort that usually isn't the lowest at this charge.", "r²SCAN": -0.3}, {"member": "cell 1, site 140", "note": "Its form leaves a lasting rearrangement of the film. Its form is of a sort that usually isn't the lowest at this charge.", "r²SCAN": -0.16}, {"member": "cell 1, site 163", "note": "Its form leaves a lasting rearrangement of the film. Its form is of a sort that usually isn't the lowest at this charge.", "r²SCAN": 0.02}, {"member": "cell 1, site 78", "note": "Its form is of a sort that usually isn't the lowest at this charge.", "r²SCAN": -0.12}, {"member": "cell 2, site 102", "note": "Its form is of a sort that usually isn't the lowest at this charge.", "r²SCAN": -0.25}, {"member": "cell 2, site 105", "note": "Its form is of a sort that usually isn't the lowest at this charge.", "r²SCAN": -0.24}, {"member": "cell 2, site 133", "note": "Its form is of a sort that usually isn't the lowest at this charge.", "r²SCAN": -0.14}, {"member": "cell 2, site 170", "note": "Its form is of a sort that usually isn't the lowest at this charge.", "r²SCAN": 0.01}, {"member": "cell 3, site 111", "note": "Its form is of a sort that usually isn't the lowest at this charge.", "r²SCAN": -0.09}, {"member": "cell 3, site 133", "note": "Its form is of a sort that usually isn't the lowest at this charge.", "r²SCAN": -0.06}, {"member": "cell 3, site 149", "note": "Its form leaves a lasting rearrangement of the film. Its form is of a sort that usually isn't the lowest at this charge.", "r²SCAN": 0.06}, {"member": "cell 3, site 88", "note": "Its form leaves a lasting rearrangement of the film. Its form is of a sort that usually isn't the lowest at this charge.", "r²SCAN": -0.19}, {"member": "cell 4, site 108", "note": "Its form is of a sort that usually isn't the lowest at this charge.", "r²SCAN": -0.19}, {"member": "cell 4, site 131", "note": "Its form is of a sort that usually isn't the lowest at this charge.", "r²SCAN": -0.2}, {"member": "cell 4, site 163", "note": "Its form leaves a lasting rearrangement of the film. Its form is of a sort that usually isn't the lowest at this charge.", "r²SCAN": 0.02}, {"member": "cell 4, site 91", "note": "Its form is of a sort that usually isn't the lowest at this charge.", "r²SCAN": -0.1}, {"member": "cell 5, site 122", "note": "Its form is of a sort that usually isn't the lowest at this charge.", "r²SCAN": -0.06}, {"member": "cell 5, site 125", "note": "Its form leaves a lasting rearrangement of the film. Its form is of a sort that usually isn't the lowest at this charge.", "r²SCAN": 0.03}, {"member": "cell 5, site 135", "note": "Its form is of a sort that usually isn't the lowest at this charge.", "r²SCAN": -0.09}, {"member": "cell 5, site 99", "note": "Its form is of a sort that usually isn't the lowest at this charge.", "r²SCAN": -0.27}, {"member": "cell 6, site 109", "note": "Its form leaves a lasting rearrangement of the film. Its form is of a sort that usually isn't the lowest at this charge.", "r²SCAN": -0.14}, {"member": "cell 6, site 122", "note": "Its form leaves a lasting rearrangement of the film. Its form is of a sort that usually isn't the lowest at this charge.", "r²SCAN": 0.14}, {"member": "cell 6, site 76", "note": "Its form is of a sort that usually isn't the lowest at this charge.", "r²SCAN": -0.19}, {"member": "cell 6, site 79", "note": "Its form is of a sort that usually isn't the lowest at this charge.", "r²SCAN": -0.13}, {"member": "cell 7, site 116", "note": "Its form is of a sort that usually isn't the lowest at this charge.", "r²SCAN": -0.15}, {"member": "cell 7, site 133", "note": "Its form is of a sort that usually isn't the lowest at this charge.", "r²SCAN": 0.02}, {"member": "cell 7, site 74", "note": "Its form is of a sort that usually isn't the lowest at this charge.", "r²SCAN": -0.07}, {"member": "cell 7, site 87", "note": "Its form leaves a lasting rearrangement of the film. Its form is of a sort that usually isn't the lowest at this charge.", "r²SCAN": -0.2}, {"member": "cell 8, site 135", "note": "Its form is of a sort that usually isn't the lowest at this charge.", "r²SCAN": -0.17}, {"member": "cell 8, site 169", "note": "Its form is of a sort that usually isn't the lowest at this charge.", "r²SCAN": -0.13}, {"member": "cell 8, site 73", "note": "Its form is of a sort that usually isn't the lowest at this charge.", "r²SCAN": -0.19}, {"member": "cell 8, site 88", "note": "Its form leaves a lasting rearrangement of the film. Its form is of a sort that usually isn't the lowest at this charge.", "r²SCAN": 0.16}]}, {"quantity": "the change from the perfect film in the number of the cell's O with an initial-state shift of over +0.8 eV at charge −1", "methods_and_checks": ["Plane-wave PAW DFT in VASP 6.6.1, with the potentials In_d, Ga_d_GW, Zn, O and H, at 450 eV, in a periodic amorphous cell of about 72 metal atoms, made self-consistent at the one k-point (¼, ¼, ¼). Each run begins with a rough one in PBEsol, which in a charged cell gives a BRMIX warning, as it starts from neutral atoms. Every run is a single point at a structure that r²SCAN relaxed in our DFT code, in a cell that a learned potential had quenched. A defect's structure is a minimum from a search about one site. It needn't be the lowest there, nor its charge the stable one. The cell has one defect for about 100 O, and a uniform background cancels any charge. Its O are matched to the perfect film's by the least movement, which also names any vacant site, and a distance from the defect is from the nearest of that site and its H. r²SCAN and LAK are meta-GGAs, and HSE06 is a screened hybrid. A shift is a core electron's binding energy, as XPS sees it, less its element's mean in the perfect cell. An initial-state shift has no hole, and is that of the depth of r²SCAN's 1s level, for the metals too. A shift with the hole comes from the cost in total energy of taking an electron from one atom's O 1s, In 3d, Ga 2p or Zn 2p shell and out of the cell, while the valence electrons relax, without spin, and the atoms and the other core electrons are held. That cost less the 1s level's depth is set against its mean over eight O, or two atoms of that metal, drawn at random from the perfect cell, and the difference is added to the initial-state shift. A defect's cell is aligned with the perfect one on the levels of the half of the atoms that lie furthest from the defect. The atoms described are any hydroxyl's O, the nearest metal to any H on metal and, where electrons are trapped, the nearby metal or pair of metals whose spheres gain most s electrons in r²SCAN. Beside an H, those must also match the metals that hold the electrons in our DFT code. If that leaves no O or no metal, the most changed one is added, which is that within 4 Å whose 1s level the defect moves most, up or down. In, Ga and Zn count as bonded to O within 2.65, 2.35 and 2.5 Å, and to H within 2.45, 2.2 and 2.25, and H to O within 1.3. An initial-state shift can have the wrong sign beside a defect: in our first 450 or so defects, r²SCAN's hole added 0.4 to 1.0 eV at a hydroxyl, and took 0.3 to 1.0 eV from a metal with trapped electrons, 0.2 ± 0.1 from a hydride's metal and 0.1 ± 0.2 from an O beside a vacancy. Beside a charged defect that was alone, with no free carriers, the shifts would be roughly 0.2 eV higher for each positive charge and lower for each negative one, which can be 100% of them, and that isn't added. The few drawn atoms leave the zero of the shifts with a hole unsure by about 0.04 eV, or 8% of a shift of 0.5 eV. In five defects' cells, a cutoff of 600 eV or four k-points moved r²SCAN's shifts by at most 0.01 eV, or 2% of their mean size. Between gases, such shifts were within about 5% of those of PySCF with all electrons, though each metal had only two or three gases. No larger cell was tried, and no second code has repeated a film. Against hydroxyls' measured O 1s shifts in eight crystalline hydroxides and oxyhydroxides, r²SCAN's were 14% (0.16 eV) off on average, mostly too small, which passes our bar of 25%. LAK's and HSE06's were 12% off. In amorphous InGaZnO₄, ZnGa₂O₄ and ZnAl₂O₄, seven separations of O 1s from a metal's line, less the same in that metal's own oxide, were 92% (0.23 eV) off in r²SCAN, which misses that bar, though the sources themselves scatter by 0.1 to 0.3 eV. The shifts of metal–metal bonds in GaSe and InSe had the right sign and were 33% too small, but are too few for a test. No shift at a vacancy or a hydride was checked."], "members": [{"member": "cell 1, site 124", "note": "Its form is of a sort that usually isn't the lowest at this charge.", "r²SCAN": -1.0}, {"member": "cell 1, site 140", "note": "Its form leaves a lasting rearrangement of the film. Its form is of a sort that usually isn't the lowest at this charge.", "r²SCAN": -1.0}, {"member": "cell 1, site 163", "note": "Its form leaves a lasting rearrangement of the film. Its form is of a sort that usually isn't the lowest at this charge.", "r²SCAN": 2.0}, {"member": "cell 1, site 78", "note": "Its form is of a sort that usually isn't the lowest at this charge.", "r²SCAN": 2.0}, {"member": "cell 2, site 102", "note": "Its form is of a sort that usually isn't the lowest at this charge.", "r²SCAN": -1.0}, {"member": "cell 2, site 105", "note": "Its form is of a sort that usually isn't the lowest at this charge.", "r²SCAN": 1.0}, {"member": "cell 2, site 133", "note": "Its form is of a sort that usually isn't the lowest at this charge.", "r²SCAN": 0.0}, {"member": "cell 2, site 170", "note": "Its form is of a sort that usually isn't the lowest at this charge.", "r²SCAN": -1.0}, {"member": "cell 3, site 111", "note": "Its form is of a sort that usually isn't the lowest at this charge.", "r²SCAN": -1.0}, {"member": "cell 3, site 133", "note": "Its form is of a sort that usually isn't the lowest at this charge.", "r²SCAN": -1.0}, {"member": "cell 3, site 149", "note": "Its form leaves a lasting rearrangement of the film. Its form is of a sort that usually isn't the lowest at this charge.", "r²SCAN": -1.0}, {"member": "cell 3, site 88", "note": "Its form leaves a lasting rearrangement of the film. Its form is of a sort that usually isn't the lowest at this charge.", "r²SCAN": 0.0}, {"member": "cell 4, site 108", "note": "Its form is of a sort that usually isn't the lowest at this charge.", "r²SCAN": 0.0}, {"member": "cell 4, site 131", "note": "Its form is of a sort that usually isn't the lowest at this charge.", "r²SCAN": 0.0}, {"member": "cell 4, site 163", "note": "Its form leaves a lasting rearrangement of the film. Its form is of a sort that usually isn't the lowest at this charge.", "r²SCAN": -1.0}, {"member": "cell 4, site 91", "note": "Its form is of a sort that usually isn't the lowest at this charge.", "r²SCAN": 0.0}, {"member": "cell 5, site 122", "note": "Its form is of a sort that usually isn't the lowest at this charge.", "r²SCAN": -1.0}, {"member": "cell 5, site 125", "note": "Its form leaves a lasting rearrangement of the film. Its form is of a sort that usually isn't the lowest at this charge.", "r²SCAN": -1.0}, {"member": "cell 5, site 135", "note": "Its form is of a sort that usually isn't the lowest at this charge.", "r²SCAN": 0.0}, {"member": "cell 5, site 99", "note": "Its form is of a sort that usually isn't the lowest at this charge.", "r²SCAN": 0.0}, {"member": "cell 6, site 109", "note": "Its form leaves a lasting rearrangement of the film. Its form is of a sort that usually isn't the lowest at this charge.", "r²SCAN": 0.0}, {"member": "cell 6, site 122", "note": "Its form leaves a lasting rearrangement of the film. Its form is of a sort that usually isn't the lowest at this charge.", "r²SCAN": 1.0}, {"member": "cell 6, site 76", "note": "Its form is of a sort that usually isn't the lowest at this charge.", "r²SCAN": 0.0}, {"member": "cell 6, site 79", "note": "Its form is of a sort that usually isn't the lowest at this charge.", "r²SCAN": 0.0}, {"member": "cell 7, site 116", "note": "Its form is of a sort that usually isn't the lowest at this charge.", "r²SCAN": 1.0}, {"member": "cell 7, site 133", "note": "Its form is of a sort that usually isn't the lowest at this charge.", "r²SCAN": -2.0}, {"member": "cell 7, site 74", "note": "Its form is of a sort that usually isn't the lowest at this charge.", "r²SCAN": 0.0}, {"member": "cell 7, site 87", "note": "Its form leaves a lasting rearrangement of the film. Its form is of a sort that usually isn't the lowest at this charge.", "r²SCAN": -1.0}, {"member": "cell 8, site 135", "note": "Its form is of a sort that usually isn't the lowest at this charge.", "r²SCAN": -2.0}, {"member": "cell 8, site 169", "note": "Its form is of a sort that usually isn't the lowest at this charge.", "r²SCAN": -2.0}, {"member": "cell 8, site 73", "note": "Its form is of a sort that usually isn't the lowest at this charge.", "r²SCAN": -1.0}, {"member": "cell 8, site 88", "note": "Its form leaves a lasting rearrangement of the film. Its form is of a sort that usually isn't the lowest at this charge.", "r²SCAN": 2.0}]}, {"quantity": "the change from the perfect film in the mean initial-state shift of the O other than a hydroxyl's within 4 Å of the defect at charge −1 (with two electrons trapped on metals), in eV", "methods_and_checks": ["Plane-wave PAW DFT in VASP 6.6.1, with the potentials In_d, Ga_d_GW, Zn, O and H, at 450 eV, in a periodic amorphous cell of about 72 metal atoms, made self-consistent at the one k-point (¼, ¼, ¼). Each run begins with a rough one in PBEsol, which in a charged cell gives a BRMIX warning, as it starts from neutral atoms. Every run is a single point at a structure that r²SCAN relaxed in our DFT code, in a cell that a learned potential had quenched. A defect's structure is a minimum from a search about one site. It needn't be the lowest there, nor its charge the stable one. The cell has one defect for about 100 O, and a uniform background cancels any charge. Its O are matched to the perfect film's by the least movement, which also names any vacant site, and a distance from the defect is from the nearest of that site and its H. r²SCAN and LAK are meta-GGAs, and HSE06 is a screened hybrid. A shift is a core electron's binding energy, as XPS sees it, less its element's mean in the perfect cell. An initial-state shift has no hole, and is that of the depth of r²SCAN's 1s level, for the metals too. A shift with the hole comes from the cost in total energy of taking an electron from one atom's O 1s, In 3d, Ga 2p or Zn 2p shell and out of the cell, while the valence electrons relax, without spin, and the atoms and the other core electrons are held. That cost less the 1s level's depth is set against its mean over eight O, or two atoms of that metal, drawn at random from the perfect cell, and the difference is added to the initial-state shift. A defect's cell is aligned with the perfect one on the levels of the half of the atoms that lie furthest from the defect. The atoms described are any hydroxyl's O, the nearest metal to any H on metal and, where electrons are trapped, the nearby metal or pair of metals whose spheres gain most s electrons in r²SCAN. Beside an H, those must also match the metals that hold the electrons in our DFT code. If that leaves no O or no metal, the most changed one is added, which is that within 4 Å whose 1s level the defect moves most, up or down. In, Ga and Zn count as bonded to O within 2.65, 2.35 and 2.5 Å, and to H within 2.45, 2.2 and 2.25, and H to O within 1.3. An initial-state shift can have the wrong sign beside a defect: in our first 450 or so defects, r²SCAN's hole added 0.4 to 1.0 eV at a hydroxyl, and took 0.3 to 1.0 eV from a metal with trapped electrons, 0.2 ± 0.1 from a hydride's metal and 0.1 ± 0.2 from an O beside a vacancy. Beside a charged defect that was alone, with no free carriers, the shifts would be roughly 0.2 eV higher for each positive charge and lower for each negative one, which can be 100% of them, and that isn't added. The few drawn atoms leave the zero of the shifts with a hole unsure by about 0.04 eV, or 8% of a shift of 0.5 eV. In five defects' cells, a cutoff of 600 eV or four k-points moved r²SCAN's shifts by at most 0.01 eV, or 2% of their mean size. Between gases, such shifts were within about 5% of those of PySCF with all electrons, though each metal had only two or three gases. No larger cell was tried, and no second code has repeated a film. Against hydroxyls' measured O 1s shifts in eight crystalline hydroxides and oxyhydroxides, r²SCAN's were 14% (0.16 eV) off on average, mostly too small, which passes our bar of 25%. LAK's and HSE06's were 12% off. In amorphous InGaZnO₄, ZnGa₂O₄ and ZnAl₂O₄, seven separations of O 1s from a metal's line, less the same in that metal's own oxide, were 92% (0.23 eV) off in r²SCAN, which misses that bar, though the sources themselves scatter by 0.1 to 0.3 eV. The shifts of metal–metal bonds in GaSe and InSe had the right sign and were 33% too small, but are too few for a test. No shift at a vacancy or a hydride was checked."], "members": [{"member": "cell 1, site 124", "note": "Its form leaves a lasting rearrangement of the film. Its form is of a sort that in HSE06 is almost never as stable as charge +1, except in Ga-rich films with no In.", "r²SCAN": -0.08}, {"member": "cell 1, site 140", "note": "Its form is shallow in r²SCAN, and may ionise in a larger cell. Its form leaves a lasting rearrangement of the film. Its form is of a sort that in HSE06 is almost never as stable as charge +1, except in Ga-rich films with no In.", "r²SCAN": -0.16}, {"member": "cell 1, site 163", "note": "Its form is of a sort that in HSE06 is almost never as stable as charge +1, except in Ga-rich films with no In.", "r²SCAN": -0.08}, {"member": "cell 1, site 78", "note": "Its form is of a sort that in HSE06 is almost never as stable as charge +1, except in Ga-rich films with no In.", "r²SCAN": -0.06}, {"member": "cell 2, site 102", "note": "Its form is of a sort that in HSE06 is almost never as stable as charge +1, except in Ga-rich films with no In.", "r²SCAN": -0.07}, {"member": "cell 2, site 105", "note": "Its form leaves a lasting rearrangement of the film. Its form is of a sort that in HSE06 is almost never as stable as charge +1, except in Ga-rich films with no In. Its form relaxes to another structure in HSE06.", "r²SCAN": 0.02}, {"member": "cell 2, site 133", "note": "Its form is shallow in r²SCAN, and may ionise in a larger cell. Its form leaves a lasting rearrangement of the film. Its form is of a sort that in HSE06 is almost never as stable as charge +1, except in Ga-rich films with no In.", "r²SCAN": -0.01}, {"member": "cell 2, site 170", "note": "Its form leaves a lasting rearrangement of the film. Its form is of a sort that in HSE06 is almost never as stable as charge +1, except in Ga-rich films with no In.", "r²SCAN": -0.29}, {"member": "cell 3, site 111", "note": "Its form leaves a lasting rearrangement of the film. Its form is of a sort that in HSE06 is almost never as stable as charge +1, except in Ga-rich films with no In.", "r²SCAN": -0.07}, {"member": "cell 3, site 133", "note": "Its form is shallow in r²SCAN, and may ionise in a larger cell. Its form leaves a lasting rearrangement of the film. Its form is of a sort that in HSE06 is almost never as stable as charge +1, except in Ga-rich films with no In.", "r²SCAN": -0.13}, {"member": "cell 3, site 149", "note": "Its form is shallow in r²SCAN, and may ionise in a larger cell. Its form is of a sort that in HSE06 is almost never as stable as charge +1, except in Ga-rich films with no In.", "r²SCAN": -0.14}, {"member": "cell 3, site 88", "note": "Its form leaves a lasting rearrangement of the film. Its form lies over another that a wider search found at its site. Its form is of a sort that in HSE06 is almost never as stable as charge +1, except in Ga-rich films with no In.", "r²SCAN": -0.24}, {"member": "cell 4, site 108", "note": "Its form leaves a lasting rearrangement of the film. Its form lies over another that a wider search found at its site. Its form is of a sort that in HSE06 is almost never as stable as charge +1, except in Ga-rich films with no In.", "r²SCAN": -0.02}, {"member": "cell 4, site 131", "note": "Its form leaves a lasting rearrangement of the film. Its form is of a sort that in HSE06 is almost never as stable as charge +1, except in Ga-rich films with no In. Its form relaxes to another structure in HSE06.", "r²SCAN": -0.01}, {"member": "cell 4, site 163", "note": "Its form leaves a lasting rearrangement of the film. Its form is of a sort that in HSE06 is almost never as stable as charge +1, except in Ga-rich films with no In.", "r²SCAN": 0.04}, {"member": "cell 4, site 91", "note": "Its form is shallow in r²SCAN, and may ionise in a larger cell. Its form leaves a lasting rearrangement of the film. Its form is of a sort that in HSE06 is almost never as stable as charge +1, except in Ga-rich films with no In.", "r²SCAN": -0.15}, {"member": "cell 5, site 122", "note": "Its form leaves a lasting rearrangement of the film. Its form is of a sort that in HSE06 is almost never as stable as charge +1, except in Ga-rich films with no In.", "r²SCAN": 0.05}, {"member": "cell 5, site 125", "note": "Its form is shallow in r²SCAN, and may ionise in a larger cell. Its form leaves a lasting rearrangement of the film. Its form lies over another that a wider search found at its site. Its form is of a sort that in HSE06 is almost never as stable as charge +1, except in Ga-rich films with no In.", "r²SCAN": -0.08}, {"member": "cell 5, site 135", "note": "Its form is shallow in r²SCAN, and may ionise in a larger cell. Its form leaves a lasting rearrangement of the film. Its form is of a sort that in HSE06 is almost never as stable as charge +1, except in Ga-rich films with no In.", "r²SCAN": 0.27}, {"member": "cell 5, site 99", "note": "Its form leaves a lasting rearrangement of the film. Its form is of a sort that in HSE06 is almost never as stable as charge +1, except in Ga-rich films with no In.", "r²SCAN": -0.18}, {"member": "cell 6, site 109", "note": "Its form leaves a lasting rearrangement of the film. Its form is of a sort that in HSE06 is almost never as stable as charge +1, except in Ga-rich films with no In.", "r²SCAN": 0.02}, {"member": "cell 6, site 122", "note": "Its form is of a sort that in HSE06 is almost never as stable as charge +1, except in Ga-rich films with no In.", "r²SCAN": -0.07}, {"member": "cell 6, site 76", "note": "Its form is of a sort that in HSE06 is almost never as stable as charge +1, except in Ga-rich films with no In.", "r²SCAN": 0.05}, {"member": "cell 6, site 79", "note": "Its form is of a sort that in HSE06 is almost never as stable as charge +1, except in Ga-rich films with no In.", "r²SCAN": -0.04}, {"member": "cell 7, site 116", "note": "Its form leaves a lasting rearrangement of the film. Its form is of a sort that in HSE06 is almost never as stable as charge +1, except in Ga-rich films with no In.", "r²SCAN": -0.03}, {"member": "cell 7, site 133", "note": "Its form is shallow in r²SCAN, and may ionise in a larger cell. Its form is of a sort that in HSE06 is almost never as stable as charge +1, except in Ga-rich films with no In.", "r²SCAN": -0.13}, {"member": "cell 7, site 74", "note": "Its form leaves a lasting rearrangement of the film. Its form is of a sort that in HSE06 is almost never as stable as charge +1, except in Ga-rich films with no In.", "r²SCAN": 0.04}, {"member": "cell 7, site 87", "note": "Its form leaves a lasting rearrangement of the film. Its form is of a sort that in HSE06 is almost never as stable as charge +1, except in Ga-rich films with no In.", "r²SCAN": -0.13}, {"member": "cell 8, site 135", "note": "Its form is shallow in r²SCAN, and may ionise in a larger cell. Its form leaves a lasting rearrangement of the film. Its form is of a sort that in HSE06 is almost never as stable as charge +1, except in Ga-rich films with no In.", "r²SCAN": -0.1}, {"member": "cell 8, site 169", "note": "Its form leaves a lasting rearrangement of the film. Its form lies over another that a wider search found at its site. Its form is of a sort that in HSE06 is almost never as stable as charge +1, except in Ga-rich films with no In.", "r²SCAN": 0.13}, {"member": "cell 8, site 73", "note": "Its form leaves a lasting rearrangement of the film. Its form is of a sort that in HSE06 is almost never as stable as charge +1, except in Ga-rich films with no In.", "r²SCAN": -0.23}, {"member": "cell 8, site 88", "note": "Its form is shallow in r²SCAN, and may ionise in a larger cell. Its form is of a sort that in HSE06 is almost never as stable as charge +1, except in Ga-rich films with no In.", "r²SCAN": 0.07}]}, {"quantity": "the change from the perfect film in the number of the cell's O other than a hydroxyl's with an initial-state shift of over +0.8 eV at charge −1 (with two electrons trapped on metals)", "methods_and_checks": ["Plane-wave PAW DFT in VASP 6.6.1, with the potentials In_d, Ga_d_GW, Zn, O and H, at 450 eV, in a periodic amorphous cell of about 72 metal atoms, made self-consistent at the one k-point (¼, ¼, ¼). Each run begins with a rough one in PBEsol, which in a charged cell gives a BRMIX warning, as it starts from neutral atoms. Every run is a single point at a structure that r²SCAN relaxed in our DFT code, in a cell that a learned potential had quenched. A defect's structure is a minimum from a search about one site. It needn't be the lowest there, nor its charge the stable one. The cell has one defect for about 100 O, and a uniform background cancels any charge. Its O are matched to the perfect film's by the least movement, which also names any vacant site, and a distance from the defect is from the nearest of that site and its H. r²SCAN and LAK are meta-GGAs, and HSE06 is a screened hybrid. A shift is a core electron's binding energy, as XPS sees it, less its element's mean in the perfect cell. An initial-state shift has no hole, and is that of the depth of r²SCAN's 1s level, for the metals too. A shift with the hole comes from the cost in total energy of taking an electron from one atom's O 1s, In 3d, Ga 2p or Zn 2p shell and out of the cell, while the valence electrons relax, without spin, and the atoms and the other core electrons are held. That cost less the 1s level's depth is set against its mean over eight O, or two atoms of that metal, drawn at random from the perfect cell, and the difference is added to the initial-state shift. A defect's cell is aligned with the perfect one on the levels of the half of the atoms that lie furthest from the defect. The atoms described are any hydroxyl's O, the nearest metal to any H on metal and, where electrons are trapped, the nearby metal or pair of metals whose spheres gain most s electrons in r²SCAN. Beside an H, those must also match the metals that hold the electrons in our DFT code. If that leaves no O or no metal, the most changed one is added, which is that within 4 Å whose 1s level the defect moves most, up or down. In, Ga and Zn count as bonded to O within 2.65, 2.35 and 2.5 Å, and to H within 2.45, 2.2 and 2.25, and H to O within 1.3. An initial-state shift can have the wrong sign beside a defect: in our first 450 or so defects, r²SCAN's hole added 0.4 to 1.0 eV at a hydroxyl, and took 0.3 to 1.0 eV from a metal with trapped electrons, 0.2 ± 0.1 from a hydride's metal and 0.1 ± 0.2 from an O beside a vacancy. Beside a charged defect that was alone, with no free carriers, the shifts would be roughly 0.2 eV higher for each positive charge and lower for each negative one, which can be 100% of them, and that isn't added. The few drawn atoms leave the zero of the shifts with a hole unsure by about 0.04 eV, or 8% of a shift of 0.5 eV. In five defects' cells, a cutoff of 600 eV or four k-points moved r²SCAN's shifts by at most 0.01 eV, or 2% of their mean size. Between gases, such shifts were within about 5% of those of PySCF with all electrons, though each metal had only two or three gases. No larger cell was tried, and no second code has repeated a film. Against hydroxyls' measured O 1s shifts in eight crystalline hydroxides and oxyhydroxides, r²SCAN's were 14% (0.16 eV) off on average, mostly too small, which passes our bar of 25%. LAK's and HSE06's were 12% off. In amorphous InGaZnO₄, ZnGa₂O₄ and ZnAl₂O₄, seven separations of O 1s from a metal's line, less the same in that metal's own oxide, were 92% (0.23 eV) off in r²SCAN, which misses that bar, though the sources themselves scatter by 0.1 to 0.3 eV. The shifts of metal–metal bonds in GaSe and InSe had the right sign and were 33% too small, but are too few for a test. No shift at a vacancy or a hydride was checked."], "members": [{"member": "cell 1, site 124", "note": "Its form leaves a lasting rearrangement of the film. Its form is of a sort that in HSE06 is almost never as stable as charge +1, except in Ga-rich films with no In.", "r²SCAN": 1.0}, {"member": "cell 1, site 140", "note": "Its form is shallow in r²SCAN, and may ionise in a larger cell. Its form leaves a lasting rearrangement of the film. Its form is of a sort that in HSE06 is almost never as stable as charge +1, except in Ga-rich films with no In.", "r²SCAN": 1.0}, {"member": "cell 1, site 163", "note": "Its form is of a sort that in HSE06 is almost never as stable as charge +1, except in Ga-rich films with no In.", "r²SCAN": -1.0}, {"member": "cell 1, site 78", "note": "Its form is of a sort that in HSE06 is almost never as stable as charge +1, except in Ga-rich films with no In.", "r²SCAN": 0.0}, {"member": "cell 2, site 102", "note": "Its form is of a sort that in HSE06 is almost never as stable as charge +1, except in Ga-rich films with no In.", "r²SCAN": 0.0}, {"member": "cell 2, site 105", "note": "Its form leaves a lasting rearrangement of the film. Its form is of a sort that in HSE06 is almost never as stable as charge +1, except in Ga-rich films with no In. Its form relaxes to another structure in HSE06.", "r²SCAN": 0.0}, {"member": "cell 2, site 133", "note": "Its form is shallow in r²SCAN, and may ionise in a larger cell. Its form leaves a lasting rearrangement of the film. Its form is of a sort that in HSE06 is almost never as stable as charge +1, except in Ga-rich films with no In.", "r²SCAN": -1.0}, {"member": "cell 2, site 170", "note": "Its form leaves a lasting rearrangement of the film. Its form is of a sort that in HSE06 is almost never as stable as charge +1, except in Ga-rich films with no In.", "r²SCAN": 0.0}, {"member": "cell 3, site 111", "note": "Its form leaves a lasting rearrangement of the film. Its form is of a sort that in HSE06 is almost never as stable as charge +1, except in Ga-rich films with no In.", "r²SCAN": 0.0}, {"member": "cell 3, site 133", "note": "Its form is shallow in r²SCAN, and may ionise in a larger cell. Its form leaves a lasting rearrangement of the film. Its form is of a sort that in HSE06 is almost never as stable as charge +1, except in Ga-rich films with no In.", "r²SCAN": 0.0}, {"member": "cell 3, site 149", "note": "Its form is shallow in r²SCAN, and may ionise in a larger cell. Its form is of a sort that in HSE06 is almost never as stable as charge +1, except in Ga-rich films with no In.", "r²SCAN": -1.0}, {"member": "cell 3, site 88", "note": "Its form leaves a lasting rearrangement of the film. Its form lies over another that a wider search found at its site. Its form is of a sort that in HSE06 is almost never as stable as charge +1, except in Ga-rich films with no In.", "r²SCAN": -1.0}, {"member": "cell 4, site 108", "note": "Its form leaves a lasting rearrangement of the film. Its form lies over another that a wider search found at its site. Its form is of a sort that in HSE06 is almost never as stable as charge +1, except in Ga-rich films with no In.", "r²SCAN": 1.0}, {"member": "cell 4, site 131", "note": "Its form leaves a lasting rearrangement of the film. Its form is of a sort that in HSE06 is almost never as stable as charge +1, except in Ga-rich films with no In. Its form relaxes to another structure in HSE06.", "r²SCAN": 1.0}, {"member": "cell 4, site 163", "note": "Its form leaves a lasting rearrangement of the film. Its form is of a sort that in HSE06 is almost never as stable as charge +1, except in Ga-rich films with no In.", "r²SCAN": -1.0}, {"member": "cell 4, site 91", "note": "Its form is shallow in r²SCAN, and may ionise in a larger cell. Its form leaves a lasting rearrangement of the film. Its form is of a sort that in HSE06 is almost never as stable as charge +1, except in Ga-rich films with no In.", "r²SCAN": 0.0}, {"member": "cell 5, site 122", "note": "Its form leaves a lasting rearrangement of the film. Its form is of a sort that in HSE06 is almost never as stable as charge +1, except in Ga-rich films with no In.", "r²SCAN": 0.0}, {"member": "cell 5, site 125", "note": "Its form is shallow in r²SCAN, and may ionise in a larger cell. Its form leaves a lasting rearrangement of the film. Its form lies over another that a wider search found at its site. Its form is of a sort that in HSE06 is almost never as stable as charge +1, except in Ga-rich films with no In.", "r²SCAN": 0.0}, {"member": "cell 5, site 135", "note": "Its form is shallow in r²SCAN, and may ionise in a larger cell. Its form leaves a lasting rearrangement of the film. Its form is of a sort that in HSE06 is almost never as stable as charge +1, except in Ga-rich films with no In.", "r²SCAN": -1.0}, {"member": "cell 5, site 99", "note": "Its form leaves a lasting rearrangement of the film. Its form is of a sort that in HSE06 is almost never as stable as charge +1, except in Ga-rich films with no In.", "r²SCAN": 1.0}, {"member": "cell 6, site 109", "note": "Its form leaves a lasting rearrangement of the film. Its form is of a sort that in HSE06 is almost never as stable as charge +1, except in Ga-rich films with no In.", "r²SCAN": 0.0}, {"member": "cell 6, site 122", "note": "Its form is of a sort that in HSE06 is almost never as stable as charge +1, except in Ga-rich films with no In.", "r²SCAN": 0.0}, {"member": "cell 6, site 76", "note": "Its form is of a sort that in HSE06 is almost never as stable as charge +1, except in Ga-rich films with no In.", "r²SCAN": 0.0}, {"member": "cell 6, site 79", "note": "Its form is of a sort that in HSE06 is almost never as stable as charge +1, except in Ga-rich films with no In.", "r²SCAN": 0.0}, {"member": "cell 7, site 116", "note": "Its form leaves a lasting rearrangement of the film. Its form is of a sort that in HSE06 is almost never as stable as charge +1, except in Ga-rich films with no In.", "r²SCAN": -1.0}, {"member": "cell 7, site 133", "note": "Its form is shallow in r²SCAN, and may ionise in a larger cell. Its form is of a sort that in HSE06 is almost never as stable as charge +1, except in Ga-rich films with no In.", "r²SCAN": -2.0}, {"member": "cell 7, site 74", "note": "Its form leaves a lasting rearrangement of the film. Its form is of a sort that in HSE06 is almost never as stable as charge +1, except in Ga-rich films with no In.", "r²SCAN": -1.0}, {"member": "cell 7, site 87", "note": "Its form leaves a lasting rearrangement of the film. Its form is of a sort that in HSE06 is almost never as stable as charge +1, except in Ga-rich films with no In.", "r²SCAN": -1.0}, {"member": "cell 8, site 135", "note": "Its form is shallow in r²SCAN, and may ionise in a larger cell. Its form leaves a lasting rearrangement of the film. Its form is of a sort that in HSE06 is almost never as stable as charge +1, except in Ga-rich films with no In.", "r²SCAN": 0.0}, {"member": "cell 8, site 169", "note": "Its form leaves a lasting rearrangement of the film. Its form lies over another that a wider search found at its site. Its form is of a sort that in HSE06 is almost never as stable as charge +1, except in Ga-rich films with no In.", "r²SCAN": 0.0}, {"member": "cell 8, site 73", "note": "Its form leaves a lasting rearrangement of the film. Its form is of a sort that in HSE06 is almost never as stable as charge +1, except in Ga-rich films with no In.", "r²SCAN": -2.0}, {"member": "cell 8, site 88", "note": "Its form is shallow in r²SCAN, and may ionise in a larger cell. Its form is of a sort that in HSE06 is almost never as stable as charge +1, except in Ga-rich films with no In.", "r²SCAN": 1.0}]}, {"quantity": "the change from the perfect film in the mean initial-state shift of the O other than a hydroxyl's within 4 Å of the defect at charge +1, in eV", "methods_and_checks": ["Plane-wave PAW DFT in VASP 6.6.1, with the potentials In_d, Ga_d_GW, Zn, O and H, at 450 eV, in a periodic amorphous cell of about 72 metal atoms, made self-consistent at the one k-point (¼, ¼, ¼). Each run begins with a rough one in PBEsol, which in a charged cell gives a BRMIX warning, as it starts from neutral atoms. Every run is a single point at a structure that r²SCAN relaxed in our DFT code, in a cell that a learned potential had quenched. A defect's structure is a minimum from a search about one site. It needn't be the lowest there, nor its charge the stable one. The cell has one defect for about 100 O, and a uniform background cancels any charge. Its O are matched to the perfect film's by the least movement, which also names any vacant site, and a distance from the defect is from the nearest of that site and its H. r²SCAN and LAK are meta-GGAs, and HSE06 is a screened hybrid. A shift is a core electron's binding energy, as XPS sees it, less its element's mean in the perfect cell. An initial-state shift has no hole, and is that of the depth of r²SCAN's 1s level, for the metals too. A shift with the hole comes from the cost in total energy of taking an electron from one atom's O 1s, In 3d, Ga 2p or Zn 2p shell and out of the cell, while the valence electrons relax, without spin, and the atoms and the other core electrons are held. That cost less the 1s level's depth is set against its mean over eight O, or two atoms of that metal, drawn at random from the perfect cell, and the difference is added to the initial-state shift. A defect's cell is aligned with the perfect one on the levels of the half of the atoms that lie furthest from the defect. The atoms described are any hydroxyl's O, the nearest metal to any H on metal and, where electrons are trapped, the nearby metal or pair of metals whose spheres gain most s electrons in r²SCAN. Beside an H, those must also match the metals that hold the electrons in our DFT code. If that leaves no O or no metal, the most changed one is added, which is that within 4 Å whose 1s level the defect moves most, up or down. In, Ga and Zn count as bonded to O within 2.65, 2.35 and 2.5 Å, and to H within 2.45, 2.2 and 2.25, and H to O within 1.3. An initial-state shift can have the wrong sign beside a defect: in our first 450 or so defects, r²SCAN's hole added 0.4 to 1.0 eV at a hydroxyl, and took 0.3 to 1.0 eV from a metal with trapped electrons, 0.2 ± 0.1 from a hydride's metal and 0.1 ± 0.2 from an O beside a vacancy. Beside a charged defect that was alone, with no free carriers, the shifts would be roughly 0.2 eV higher for each positive charge and lower for each negative one, which can be 100% of them, and that isn't added. The few drawn atoms leave the zero of the shifts with a hole unsure by about 0.04 eV, or 8% of a shift of 0.5 eV. In five defects' cells, a cutoff of 600 eV or four k-points moved r²SCAN's shifts by at most 0.01 eV, or 2% of their mean size. Between gases, such shifts were within about 5% of those of PySCF with all electrons, though each metal had only two or three gases. No larger cell was tried, and no second code has repeated a film. Against hydroxyls' measured O 1s shifts in eight crystalline hydroxides and oxyhydroxides, r²SCAN's were 14% (0.16 eV) off on average, mostly too small, which passes our bar of 25%. LAK's and HSE06's were 12% off. In amorphous InGaZnO₄, ZnGa₂O₄ and ZnAl₂O₄, seven separations of O 1s from a metal's line, less the same in that metal's own oxide, were 92% (0.23 eV) off in r²SCAN, which misses that bar, though the sources themselves scatter by 0.1 to 0.3 eV. The shifts of metal–metal bonds in GaSe and InSe had the right sign and were 33% too small, but are too few for a test. No shift at a vacancy or a hydride was checked."], "members": [{"member": "cell 1, site 124", "r²SCAN": 0.13}, {"member": "cell 1, site 140", "note": "Its form lies over another that a wider search found at its site.", "r²SCAN": 0.27}, {"member": "cell 1, site 163", "r²SCAN": 0.01}, {"member": "cell 1, site 78", "note": "Its form lies over another that a wider search found at its site.", "r²SCAN": 0.14}, {"member": "cell 2, site 102", "r²SCAN": 0.14}, {"member": "cell 2, site 105", "r²SCAN": 0.19}, {"member": "cell 2, site 133", "r²SCAN": -0.02}, {"member": "cell 2, site 170", "r²SCAN": 0.21}, {"member": "cell 3, site 111", "r²SCAN": 0.14}, {"member": "cell 3, site 133", "r²SCAN": 0.08}, {"member": "cell 3, site 149", "note": "Its form leaves a lasting rearrangement of the film.", "r²SCAN": 0.15}, {"member": "cell 3, site 88", "note": "Its form leaves a lasting rearrangement of the film. Its form lies over another that a wider search found at its site.", "r²SCAN": 0.12}, {"member": "cell 4, site 108", "r²SCAN": 0.15}, {"member": "cell 4, site 131", "note": "Its form leaves a lasting rearrangement of the film.", "r²SCAN": 0.11}, {"member": "cell 4, site 163", "r²SCAN": 0.16}, {"member": "cell 4, site 91", "note": "Its form leaves a lasting rearrangement of the film.", "r²SCAN": -0.04}, {"member": "cell 5, site 122", "r²SCAN": 0.05}, {"member": "cell 5, site 125", "r²SCAN": 0.19}, {"member": "cell 5, site 135", "r²SCAN": 0.2}, {"member": "cell 5, site 99", "note": "Its form leaves a lasting rearrangement of the film.", "r²SCAN": 0.16}, {"member": "cell 6, site 109", "r²SCAN": 0.07}, {"member": "cell 6, site 122", "r²SCAN": 0.1}, {"member": "cell 6, site 76", "note": "Its form leaves a lasting rearrangement of the film.", "r²SCAN": 0.09}, {"member": "cell 6, site 79", "note": "Its form leaves a lasting rearrangement of the film.", "r²SCAN": 0.11}, {"member": "cell 7, site 116", "note": "Its form leaves a lasting rearrangement of the film.", "r²SCAN": 0.19}, {"member": "cell 7, site 133", "r²SCAN": 0.17}, {"member": "cell 7, site 74", "r²SCAN": 0.18}, {"member": "cell 7, site 87", "r²SCAN": 0.13}, {"member": "cell 8, site 135", "r²SCAN": 0.18}, {"member": "cell 8, site 169", "r²SCAN": 0.14}, {"member": "cell 8, site 73", "note": "Its form leaves a lasting rearrangement of the film.", "r²SCAN": 0.07}, {"member": "cell 8, site 88", "r²SCAN": 0.04}]}, {"quantity": "the change from the perfect film in the number of the cell's O other than a hydroxyl's with an initial-state shift of over +0.8 eV at charge +1", "methods_and_checks": ["Plane-wave PAW DFT in VASP 6.6.1, with the potentials In_d, Ga_d_GW, Zn, O and H, at 450 eV, in a periodic amorphous cell of about 72 metal atoms, made self-consistent at the one k-point (¼, ¼, ¼). Each run begins with a rough one in PBEsol, which in a charged cell gives a BRMIX warning, as it starts from neutral atoms. Every run is a single point at a structure that r²SCAN relaxed in our DFT code, in a cell that a learned potential had quenched. A defect's structure is a minimum from a search about one site. It needn't be the lowest there, nor its charge the stable one. The cell has one defect for about 100 O, and a uniform background cancels any charge. Its O are matched to the perfect film's by the least movement, which also names any vacant site, and a distance from the defect is from the nearest of that site and its H. r²SCAN and LAK are meta-GGAs, and HSE06 is a screened hybrid. A shift is a core electron's binding energy, as XPS sees it, less its element's mean in the perfect cell. An initial-state shift has no hole, and is that of the depth of r²SCAN's 1s level, for the metals too. A shift with the hole comes from the cost in total energy of taking an electron from one atom's O 1s, In 3d, Ga 2p or Zn 2p shell and out of the cell, while the valence electrons relax, without spin, and the atoms and the other core electrons are held. That cost less the 1s level's depth is set against its mean over eight O, or two atoms of that metal, drawn at random from the perfect cell, and the difference is added to the initial-state shift. A defect's cell is aligned with the perfect one on the levels of the half of the atoms that lie furthest from the defect. The atoms described are any hydroxyl's O, the nearest metal to any H on metal and, where electrons are trapped, the nearby metal or pair of metals whose spheres gain most s electrons in r²SCAN. Beside an H, those must also match the metals that hold the electrons in our DFT code. If that leaves no O or no metal, the most changed one is added, which is that within 4 Å whose 1s level the defect moves most, up or down. In, Ga and Zn count as bonded to O within 2.65, 2.35 and 2.5 Å, and to H within 2.45, 2.2 and 2.25, and H to O within 1.3. An initial-state shift can have the wrong sign beside a defect: in our first 450 or so defects, r²SCAN's hole added 0.4 to 1.0 eV at a hydroxyl, and took 0.3 to 1.0 eV from a metal with trapped electrons, 0.2 ± 0.1 from a hydride's metal and 0.1 ± 0.2 from an O beside a vacancy. Beside a charged defect that was alone, with no free carriers, the shifts would be roughly 0.2 eV higher for each positive charge and lower for each negative one, which can be 100% of them, and that isn't added. The few drawn atoms leave the zero of the shifts with a hole unsure by about 0.04 eV, or 8% of a shift of 0.5 eV. In five defects' cells, a cutoff of 600 eV or four k-points moved r²SCAN's shifts by at most 0.01 eV, or 2% of their mean size. Between gases, such shifts were within about 5% of those of PySCF with all electrons, though each metal had only two or three gases. No larger cell was tried, and no second code has repeated a film. Against hydroxyls' measured O 1s shifts in eight crystalline hydroxides and oxyhydroxides, r²SCAN's were 14% (0.16 eV) off on average, mostly too small, which passes our bar of 25%. LAK's and HSE06's were 12% off. In amorphous InGaZnO₄, ZnGa₂O₄ and ZnAl₂O₄, seven separations of O 1s from a metal's line, less the same in that metal's own oxide, were 92% (0.23 eV) off in r²SCAN, which misses that bar, though the sources themselves scatter by 0.1 to 0.3 eV. The shifts of metal–metal bonds in GaSe and InSe had the right sign and were 33% too small, but are too few for a test. No shift at a vacancy or a hydride was checked."], "members": [{"member": "cell 1, site 124", "r²SCAN": 1.0}, {"member": "cell 1, site 140", "note": "Its form lies over another that a wider search found at its site.", "r²SCAN": 1.0}, {"member": "cell 1, site 163", "r²SCAN": 2.0}, {"member": "cell 1, site 78", "note": "Its form lies over another that a wider search found at its site.", "r²SCAN": 0.0}, {"member": "cell 2, site 102", "r²SCAN": 0.0}, {"member": "cell 2, site 105", "r²SCAN": 1.0}, {"member": "cell 2, site 133", "r²SCAN": -2.0}, {"member": "cell 2, site 170", "r²SCAN": 1.0}, {"member": "cell 3, site 111", "r²SCAN": 0.0}, {"member": "cell 3, site 133", "r²SCAN": 0.0}, {"member": "cell 3, site 149", "note": "Its form leaves a lasting rearrangement of the film.", "r²SCAN": 1.0}, {"member": "cell 3, site 88", "note": "Its form leaves a lasting rearrangement of the film. Its form lies over another that a wider search found at its site.", "r²SCAN": -1.0}, {"member": "cell 4, site 108", "r²SCAN": 0.0}, {"member": "cell 4, site 131", "note": "Its form leaves a lasting rearrangement of the film.", "r²SCAN": 2.0}, {"member": "cell 4, site 163", "r²SCAN": 3.0}, {"member": "cell 4, site 91", "note": "Its form leaves a lasting rearrangement of the film.", "r²SCAN": 0.0}, {"member": "cell 5, site 122", "r²SCAN": 0.0}, {"member": "cell 5, site 125", "r²SCAN": 0.0}, {"member": "cell 5, site 135", "r²SCAN": 0.0}, {"member": "cell 5, site 99", "note": "Its form leaves a lasting rearrangement of the film.", "r²SCAN": -1.0}, {"member": "cell 6, site 109", "r²SCAN": 1.0}, {"member": "cell 6, site 122", "r²SCAN": 0.0}, {"member": "cell 6, site 76", "note": "Its form leaves a lasting rearrangement of the film.", "r²SCAN": 3.0}, {"member": "cell 6, site 79", "note": "Its form leaves a lasting rearrangement of the film.", "r²SCAN": 1.0}, {"member": "cell 7, site 116", "note": "Its form leaves a lasting rearrangement of the film.", "r²SCAN": 1.0}, {"member": "cell 7, site 133", "r²SCAN": -1.0}, {"member": "cell 7, site 74", "r²SCAN": 1.0}, {"member": "cell 7, site 87", "r²SCAN": 0.0}, {"member": "cell 8, site 135", "r²SCAN": 0.0}, {"member": "cell 8, site 169", "r²SCAN": 0.0}, {"member": "cell 8, site 73", "note": "Its form leaves a lasting rearrangement of the film.", "r²SCAN": 1.0}, {"member": "cell 8, site 88", "r²SCAN": -1.0}]}, {"quantity": "the Ga 2p shift of the nearest metal to an H on metal at charge −1, with the hole, in eV", "methods_and_checks": ["Plane-wave PAW DFT in VASP 6.6.1, with the potentials In_d, Ga_d_GW, Zn, O and H, at 450 eV, in a periodic amorphous cell of about 72 metal atoms, made self-consistent at the one k-point (¼, ¼, ¼). Each run begins with a rough one in PBEsol, which in a charged cell gives a BRMIX warning, as it starts from neutral atoms. Every run is a single point at a structure that r²SCAN relaxed in our DFT code, in a cell that a learned potential had quenched. A defect's structure is a minimum from a search about one site. It needn't be the lowest there, nor its charge the stable one. The cell has one defect for about 100 O, and a uniform background cancels any charge. Its O are matched to the perfect film's by the least movement, which also names any vacant site, and a distance from the defect is from the nearest of that site and its H. r²SCAN and LAK are meta-GGAs, and HSE06 is a screened hybrid. A shift is a core electron's binding energy, as XPS sees it, less its element's mean in the perfect cell. An initial-state shift has no hole, and is that of the depth of r²SCAN's 1s level, for the metals too. A shift with the hole comes from the cost in total energy of taking an electron from one atom's O 1s, In 3d, Ga 2p or Zn 2p shell and out of the cell, while the valence electrons relax, without spin, and the atoms and the other core electrons are held. That cost less the 1s level's depth is set against its mean over eight O, or two atoms of that metal, drawn at random from the perfect cell, and the difference is added to the initial-state shift. A defect's cell is aligned with the perfect one on the levels of the half of the atoms that lie furthest from the defect. The atoms described are any hydroxyl's O, the nearest metal to any H on metal and, where electrons are trapped, the nearby metal or pair of metals whose spheres gain most s electrons in r²SCAN. Beside an H, those must also match the metals that hold the electrons in our DFT code. If that leaves no O or no metal, the most changed one is added, which is that within 4 Å whose 1s level the defect moves most, up or down. In, Ga and Zn count as bonded to O within 2.65, 2.35 and 2.5 Å, and to H within 2.45, 2.2 and 2.25, and H to O within 1.3. An initial-state shift can have the wrong sign beside a defect: in our first 450 or so defects, r²SCAN's hole added 0.4 to 1.0 eV at a hydroxyl, and took 0.3 to 1.0 eV from a metal with trapped electrons, 0.2 ± 0.1 from a hydride's metal and 0.1 ± 0.2 from an O beside a vacancy. Beside a charged defect that was alone, with no free carriers, the shifts would be roughly 0.2 eV higher for each positive charge and lower for each negative one, which can be 100% of them, and that isn't added. The few drawn atoms leave the zero of the shifts with a hole unsure by about 0.04 eV, or 8% of a shift of 0.5 eV. In five defects' cells, a cutoff of 600 eV or four k-points moved r²SCAN's shifts by at most 0.01 eV, or 2% of their mean size. Between gases, such shifts were within about 5% of those of PySCF with all electrons, though each metal had only two or three gases. No larger cell was tried, and no second code has repeated a film. Against hydroxyls' measured O 1s shifts in eight crystalline hydroxides and oxyhydroxides, r²SCAN's were 14% (0.16 eV) off on average, mostly too small, which passes our bar of 25%. LAK's and HSE06's were 12% off. In amorphous InGaZnO₄, ZnGa₂O₄ and ZnAl₂O₄, seven separations of O 1s from a metal's line, less the same in that metal's own oxide, were 92% (0.23 eV) off in r²SCAN, which misses that bar, though the sources themselves scatter by 0.1 to 0.3 eV. The shifts of metal–metal bonds in GaSe and InSe had the right sign and were 33% too small, but are too few for a test. No shift at a vacancy or a hydride was checked."], "members": [{"member": "cell 1, site 124, Ga 36 (3 O and 1 H)", "note": "Its form is of a sort that usually isn't the lowest at this charge.", "r²SCAN": -0.25, "HSE06": -0.27}, {"member": "cell 1, site 140, Ga 65 (4 O and 1 H)", "note": "Its form leaves a lasting rearrangement of the film. Its form is of a sort that usually isn't the lowest at this charge.", "r²SCAN": -0.63, "LAK": -0.63, "HSE06": -0.66}, {"member": "cell 1, site 163, Ga 46 (4 O and 1 H)", "note": "Its form leaves a lasting rearrangement of the film. Its form is of a sort that usually isn't the lowest at this charge.", "r²SCAN": -0.4, "LAK": -0.41, "HSE06": -0.42}, {"member": "cell 1, site 78, Ga 70 (4 O and 1 H)", "note": "Its form is of a sort that usually isn't the lowest at this charge.", "r²SCAN": -0.58, "LAK": -0.6, "HSE06": -0.6}, {"member": "cell 2, site 105, Ga 71 (4 O and 1 H)", "note": "Its form is of a sort that usually isn't the lowest at this charge.", "r²SCAN": -0.08, "LAK": -0.07, "HSE06": -0.07}, {"member": "cell 2, site 133, Ga 50 (3 O and 1 H)", "note": "Its form is of a sort that usually isn't the lowest at this charge.", "r²SCAN": -0.22, "LAK": -0.23, "HSE06": -0.23}, {"member": "cell 2, site 170, Ga 58 (3 O and 1 H)", "note": "Its form is of a sort that usually isn't the lowest at this charge.", "r²SCAN": -0.23, "LAK": -0.25}, {"note": "Its form is of a sort that usually isn't the lowest at this charge.", "r²SCAN": -0.15, "LAK": -0.17, "HSE06": -0.15}, {"member": "cell 3, site 88, Ga 56 (4 O and 1 H)", "note": "Its form leaves a lasting rearrangement of the film. Its form is of a sort that usually isn't the lowest at this charge.", "r²SCAN": -0.17, "LAK": -0.2, "HSE06": -0.18}, {"member": "cell 4, site 108, Ga 65 (5 O and 1 H)", "note": "Its form is of a sort that usually isn't the lowest at this charge.", "LAK": -0.36, "HSE06": -0.4}, {"member": "cell 5, site 122, Ga 42 (4 O and 1 H)", "note": "Its form is of a sort that usually isn't the lowest at this charge.", "r²SCAN": -0.64, "HSE06": -0.69}, {"member": "cell 5, site 135, Ga 40 (3 O and 1 H)", "note": "Its form is of a sort that usually isn't the lowest at this charge.", "r²SCAN": -0.05, "LAK": -0.02, "HSE06": -0.09}, {"member": "cell 5, site 99, Ga 53 (4 O and 1 H)", "note": "Its form is of a sort that usually isn't the lowest at this charge.", "r²SCAN": -0.65, "LAK": -0.66, "HSE06": -0.67}, {"member": "cell 6, site 109, Ga 63 (4 O and 1 H)", "note": "Its form leaves a lasting rearrangement of the film. Its form is of a sort that usually isn't the lowest at this charge.", "r²SCAN": 0.12, "LAK": 0.07, "HSE06": 0.16}, {"member": "cell 7, site 74, Ga 36 (4 O and 1 H)", "note": "Its form is of a sort that usually isn't the lowest at this charge.", "r²SCAN": -0.34, "LAK": -0.36}, {"member": "cell 7, site 87, Ga 67 (3 O and 1 H)", "note": "Its form leaves a lasting rearrangement of the film. Its form is of a sort that usually isn't the lowest at this charge.", "r²SCAN": -0.41, "LAK": -0.46}, {"member": "cell 8, site 135, Ga 63 (4 O and 1 H)", "note": "Its form is of a sort that usually isn't the lowest at this charge.", "LAK": -0.47, "HSE06": -0.47}, {"member": "cell 8, site 169, Ga 66 (4 O and 1 H)", "note": "Its form is of a sort that usually isn't the lowest at this charge.", "HSE06": -0.29}, {"member": "cell 8, site 73, Ga 46 (4 O and 1 H)", "note": "Its form is of a sort that usually isn't the lowest at this charge.", "r²SCAN": -0.29, "HSE06": -0.31}, {"member": "cell 8, site 88, Ga 48 (3 O and 1 H)", "note": "Its form leaves a lasting rearrangement of the film. Its form is of a sort that usually isn't the lowest at this charge.", "r²SCAN": -0.03, "LAK": -0.05, "HSE06": -0.02}]}, {"quantity": "the Ga 2p shift of a metal with a share of the trapped electrons at charge −1 (with two electrons trapped on metals), with the hole, in eV", "methods_and_checks": ["Plane-wave PAW DFT in VASP 6.6.1, with the potentials In_d, Ga_d_GW, Zn, O and H, at 450 eV, in a periodic amorphous cell of about 72 metal atoms, made self-consistent at the one k-point (¼, ¼, ¼). Each run begins with a rough one in PBEsol, which in a charged cell gives a BRMIX warning, as it starts from neutral atoms. Every run is a single point at a structure that r²SCAN relaxed in our DFT code, in a cell that a learned potential had quenched. A defect's structure is a minimum from a search about one site. It needn't be the lowest there, nor its charge the stable one. The cell has one defect for about 100 O, and a uniform background cancels any charge. Its O are matched to the perfect film's by the least movement, which also names any vacant site, and a distance from the defect is from the nearest of that site and its H. r²SCAN and LAK are meta-GGAs, and HSE06 is a screened hybrid. A shift is a core electron's binding energy, as XPS sees it, less its element's mean in the perfect cell. An initial-state shift has no hole, and is that of the depth of r²SCAN's 1s level, for the metals too. A shift with the hole comes from the cost in total energy of taking an electron from one atom's O 1s, In 3d, Ga 2p or Zn 2p shell and out of the cell, while the valence electrons relax, without spin, and the atoms and the other core electrons are held. That cost less the 1s level's depth is set against its mean over eight O, or two atoms of that metal, drawn at random from the perfect cell, and the difference is added to the initial-state shift. A defect's cell is aligned with the perfect one on the levels of the half of the atoms that lie furthest from the defect. The atoms described are any hydroxyl's O, the nearest metal to any H on metal and, where electrons are trapped, the nearby metal or pair of metals whose spheres gain most s electrons in r²SCAN. Beside an H, those must also match the metals that hold the electrons in our DFT code. If that leaves no O or no metal, the most changed one is added, which is that within 4 Å whose 1s level the defect moves most, up or down. In, Ga and Zn count as bonded to O within 2.65, 2.35 and 2.5 Å, and to H within 2.45, 2.2 and 2.25, and H to O within 1.3. An initial-state shift can have the wrong sign beside a defect: in our first 450 or so defects, r²SCAN's hole added 0.4 to 1.0 eV at a hydroxyl, and took 0.3 to 1.0 eV from a metal with trapped electrons, 0.2 ± 0.1 from a hydride's metal and 0.1 ± 0.2 from an O beside a vacancy. Beside a charged defect that was alone, with no free carriers, the shifts would be roughly 0.2 eV higher for each positive charge and lower for each negative one, which can be 100% of them, and that isn't added. The few drawn atoms leave the zero of the shifts with a hole unsure by about 0.04 eV, or 8% of a shift of 0.5 eV. In five defects' cells, a cutoff of 600 eV or four k-points moved r²SCAN's shifts by at most 0.01 eV, or 2% of their mean size. Between gases, such shifts were within about 5% of those of PySCF with all electrons, though each metal had only two or three gases. No larger cell was tried, and no second code has repeated a film. Against hydroxyls' measured O 1s shifts in eight crystalline hydroxides and oxyhydroxides, r²SCAN's were 14% (0.16 eV) off on average, mostly too small, which passes our bar of 25%. LAK's and HSE06's were 12% off. In amorphous InGaZnO₄, ZnGa₂O₄ and ZnAl₂O₄, seven separations of O 1s from a metal's line, less the same in that metal's own oxide, were 92% (0.23 eV) off in r²SCAN, which misses that bar, though the sources themselves scatter by 0.1 to 0.3 eV. The shifts of metal–metal bonds in GaSe and InSe had the right sign and were 33% too small, but are too few for a test. No shift at a vacancy or a hydride was checked."], "members": [{"member": "cell 1, site 124, Ga 38 (4 O)", "note": "Its form leaves a lasting rearrangement of the film. Its form is of a sort that in HSE06 is almost never as stable as charge +1, except in Ga-rich films with no In."}, {"member": "cell 1, site 140, Ga 47 (3 O)", "note": "Its form is shallow in r²SCAN, and may ionise in a larger cell. Its form leaves a lasting rearrangement of the film. Its form is of a sort that in HSE06 is almost never as stable as charge +1, except in Ga-rich films with no In.", "r²SCAN": -1.21, "LAK": -1.29, "HSE06": -1.32}, {"note": "Its form leaves a lasting rearrangement of the film. Its form is of a sort that in HSE06 is almost never as stable as charge +1, except in Ga-rich films with no In."}, {"note": "Its form leaves a lasting rearrangement of the film. Its form is of a sort that in HSE06 is almost never as stable as charge +1, except in Ga-rich films with no In.", "r²SCAN": -0.4}, {"member": "cell 3, site 149, Ga 48 (3 O)", "note": "Its form is shallow in r²SCAN, and may ionise in a larger cell. Its form is of a sort that in HSE06 is almost never as stable as charge +1, except in Ga-rich films with no In.", "r²SCAN": -0.66, "LAK": -0.74, "HSE06": -0.74}, {"member": "cell 3, site 88, Ga 52 (3 O)", "note": "Its form leaves a lasting rearrangement of the film. Its form lies over another that a wider search found at its site. Its form is of a sort that in HSE06 is almost never as stable as charge +1, except in Ga-rich films with no In.", "r²SCAN": -0.78, "LAK": -0.87, "HSE06": -0.84}, {"member": "cell 5, site 99, Ga 55 (3 O)", "note": "Its form leaves a lasting rearrangement of the film. Its form is of a sort that in HSE06 is almost never as stable as charge +1, except in Ga-rich films with no In.", "r²SCAN": -0.48, "LAK": -0.47, "HSE06": -0.52}, {"member": "cell 6, site 122, Ga 64 (3 O)", "note": "Its form is of a sort that in HSE06 is almost never as stable as charge +1, except in Ga-rich films with no In.", "LAK": -0.47, "HSE06": -0.4}, {"member": "cell 7, site 87, Ga 49 (3 O)", "note": "Its form leaves a lasting rearrangement of the film. Its form is of a sort that in HSE06 is almost never as stable as charge +1, except in Ga-rich films with no In.", "r²SCAN": -0.18, "LAK": -0.23, "HSE06": -0.19}, {"member": "cell 8, site 135, Ga 62 (3 O)", "note": "Its form is shallow in r²SCAN, and may ionise in a larger cell. Its form leaves a lasting rearrangement of the film. Its form is of a sort that in HSE06 is almost never as stable as charge +1, except in Ga-rich films with no In.", "r²SCAN": -0.97, "LAK": -1.04, "HSE06": -1.05}, {"member": "cell 8, site 135, Ga 64 (4 O)", "note": "Its form is shallow in r²SCAN, and may ionise in a larger cell. Its form leaves a lasting rearrangement of the film. Its form is of a sort that in HSE06 is almost never as stable as charge +1, except in Ga-rich films with no In.", "r²SCAN": -0.84, "LAK": -0.89}]}, {"quantity": "the Ga 2p shift of the most changed metal within 4 Å at charge +1, with the hole, in eV", "methods_and_checks": ["Plane-wave PAW DFT in VASP 6.6.1, with the potentials In_d, Ga_d_GW, Zn, O and H, at 450 eV, in a periodic amorphous cell of about 72 metal atoms, made self-consistent at the one k-point (¼, ¼, ¼). Each run begins with a rough one in PBEsol, which in a charged cell gives a BRMIX warning, as it starts from neutral atoms. Every run is a single point at a structure that r²SCAN relaxed in our DFT code, in a cell that a learned potential had quenched. A defect's structure is a minimum from a search about one site. It needn't be the lowest there, nor its charge the stable one. The cell has one defect for about 100 O, and a uniform background cancels any charge. Its O are matched to the perfect film's by the least movement, which also names any vacant site, and a distance from the defect is from the nearest of that site and its H. r²SCAN and LAK are meta-GGAs, and HSE06 is a screened hybrid. A shift is a core electron's binding energy, as XPS sees it, less its element's mean in the perfect cell. An initial-state shift has no hole, and is that of the depth of r²SCAN's 1s level, for the metals too. A shift with the hole comes from the cost in total energy of taking an electron from one atom's O 1s, In 3d, Ga 2p or Zn 2p shell and out of the cell, while the valence electrons relax, without spin, and the atoms and the other core electrons are held. That cost less the 1s level's depth is set against its mean over eight O, or two atoms of that metal, drawn at random from the perfect cell, and the difference is added to the initial-state shift. A defect's cell is aligned with the perfect one on the levels of the half of the atoms that lie furthest from the defect. The atoms described are any hydroxyl's O, the nearest metal to any H on metal and, where electrons are trapped, the nearby metal or pair of metals whose spheres gain most s electrons in r²SCAN. Beside an H, those must also match the metals that hold the electrons in our DFT code. If that leaves no O or no metal, the most changed one is added, which is that within 4 Å whose 1s level the defect moves most, up or down. In, Ga and Zn count as bonded to O within 2.65, 2.35 and 2.5 Å, and to H within 2.45, 2.2 and 2.25, and H to O within 1.3. An initial-state shift can have the wrong sign beside a defect: in our first 450 or so defects, r²SCAN's hole added 0.4 to 1.0 eV at a hydroxyl, and took 0.3 to 1.0 eV from a metal with trapped electrons, 0.2 ± 0.1 from a hydride's metal and 0.1 ± 0.2 from an O beside a vacancy. Beside a charged defect that was alone, with no free carriers, the shifts would be roughly 0.2 eV higher for each positive charge and lower for each negative one, which can be 100% of them, and that isn't added. The few drawn atoms leave the zero of the shifts with a hole unsure by about 0.04 eV, or 8% of a shift of 0.5 eV. In five defects' cells, a cutoff of 600 eV or four k-points moved r²SCAN's shifts by at most 0.01 eV, or 2% of their mean size. Between gases, such shifts were within about 5% of those of PySCF with all electrons, though each metal had only two or three gases. No larger cell was tried, and no second code has repeated a film. Against hydroxyls' measured O 1s shifts in eight crystalline hydroxides and oxyhydroxides, r²SCAN's were 14% (0.16 eV) off on average, mostly too small, which passes our bar of 25%. LAK's and HSE06's were 12% off. In amorphous InGaZnO₄, ZnGa₂O₄ and ZnAl₂O₄, seven separations of O 1s from a metal's line, less the same in that metal's own oxide, were 92% (0.23 eV) off in r²SCAN, which misses that bar, though the sources themselves scatter by 0.1 to 0.3 eV. The shifts of metal–metal bonds in GaSe and InSe had the right sign and were 33% too small, but are too few for a test. No shift at a vacancy or a hydride was checked."], "members": [{"member": "cell 1, site 124, Ga 67 (5 O)", "r²SCAN": 0.53, "LAK": 0.59, "HSE06": 0.56}, {"r²SCAN": 0.1, "LAK": 0.12, "HSE06": 0.1}, {"member": "cell 2, site 105, Ga 52 (5 O)", "r²SCAN": -0.19, "LAK": -0.19, "HSE06": -0.19}, {"r²SCAN": 0.58, "LAK": 0.59}, {"member": "cell 3, site 88, Ga 65 (4 O)", "note": "Its form leaves a lasting rearrangement of the film. Its form lies over another that a wider search found at its site."}, {"member": "cell 4, site 108, Ga 56 (5 O)", "r²SCAN": 0.14, "LAK": 0.14, "HSE06": 0.13}, {"member": "cell 5, site 125, Ga 60 (4 O)", "LAK": 0.47, "HSE06": 0.47}, {"member": "cell 6, site 122, Ga 39 (5 O)", "r²SCAN": 0.01, "LAK": -0.01, "HSE06": 0.0}, {"member": "cell 6, site 76, Ga 41 (4 O)", "note": "Its form leaves a lasting rearrangement of the film.", "LAK": 0.58, "HSE06": 0.65}, {"member": "cell 7, site 87, Ga 49 (4 O)", "r²SCAN": 0.19, "LAK": 0.17, "HSE06": 0.19}, {"member": "cell 8, site 135, Ga 64 (4 O)", "r²SCAN": 0.72, "LAK": 0.71, "HSE06": 0.76}, {"member": "cell 8, site 169, Ga 54 (4 O)", "r²SCAN": 0.22, "LAK": 0.19, "HSE06": 0.23}, {"member": "cell 8, site 88, Ga 50 (4 O)", "r²SCAN": 0.24, "LAK": 0.22}]}, {"quantity": "the In 3d shift of a metal with a share of the trapped electrons at charge −1 (with two electrons trapped on metals), with the hole, in eV", "methods_and_checks": ["Plane-wave PAW DFT in VASP 6.6.1, with the potentials In_d, Ga_d_GW, Zn, O and H, at 450 eV, in a periodic amorphous cell of about 72 metal atoms, made self-consistent at the one k-point (¼, ¼, ¼). Each run begins with a rough one in PBEsol, which in a charged cell gives a BRMIX warning, as it starts from neutral atoms. Every run is a single point at a structure that r²SCAN relaxed in our DFT code, in a cell that a learned potential had quenched. A defect's structure is a minimum from a search about one site. It needn't be the lowest there, nor its charge the stable one. The cell has one defect for about 100 O, and a uniform background cancels any charge. Its O are matched to the perfect film's by the least movement, which also names any vacant site, and a distance from the defect is from the nearest of that site and its H. r²SCAN and LAK are meta-GGAs, and HSE06 is a screened hybrid. A shift is a core electron's binding energy, as XPS sees it, less its element's mean in the perfect cell. An initial-state shift has no hole, and is that of the depth of r²SCAN's 1s level, for the metals too. A shift with the hole comes from the cost in total energy of taking an electron from one atom's O 1s, In 3d, Ga 2p or Zn 2p shell and out of the cell, while the valence electrons relax, without spin, and the atoms and the other core electrons are held. That cost less the 1s level's depth is set against its mean over eight O, or two atoms of that metal, drawn at random from the perfect cell, and the difference is added to the initial-state shift. A defect's cell is aligned with the perfect one on the levels of the half of the atoms that lie furthest from the defect. The atoms described are any hydroxyl's O, the nearest metal to any H on metal and, where electrons are trapped, the nearby metal or pair of metals whose spheres gain most s electrons in r²SCAN. Beside an H, those must also match the metals that hold the electrons in our DFT code. If that leaves no O or no metal, the most changed one is added, which is that within 4 Å whose 1s level the defect moves most, up or down. In, Ga and Zn count as bonded to O within 2.65, 2.35 and 2.5 Å, and to H within 2.45, 2.2 and 2.25, and H to O within 1.3. An initial-state shift can have the wrong sign beside a defect: in our first 450 or so defects, r²SCAN's hole added 0.4 to 1.0 eV at a hydroxyl, and took 0.3 to 1.0 eV from a metal with trapped electrons, 0.2 ± 0.1 from a hydride's metal and 0.1 ± 0.2 from an O beside a vacancy. Beside a charged defect that was alone, with no free carriers, the shifts would be roughly 0.2 eV higher for each positive charge and lower for each negative one, which can be 100% of them, and that isn't added. The few drawn atoms leave the zero of the shifts with a hole unsure by about 0.04 eV, or 8% of a shift of 0.5 eV. In five defects' cells, a cutoff of 600 eV or four k-points moved r²SCAN's shifts by at most 0.01 eV, or 2% of their mean size. Between gases, such shifts were within about 5% of those of PySCF with all electrons, though each metal had only two or three gases. No larger cell was tried, and no second code has repeated a film. Against hydroxyls' measured O 1s shifts in eight crystalline hydroxides and oxyhydroxides, r²SCAN's were 14% (0.16 eV) off on average, mostly too small, which passes our bar of 25%. LAK's and HSE06's were 12% off. In amorphous InGaZnO₄, ZnGa₂O₄ and ZnAl₂O₄, seven separations of O 1s from a metal's line, less the same in that metal's own oxide, were 92% (0.23 eV) off in r²SCAN, which misses that bar, though the sources themselves scatter by 0.1 to 0.3 eV. The shifts of metal–metal bonds in GaSe and InSe had the right sign and were 33% too small, but are too few for a test. No shift at a vacancy or a hydride was checked."], "members": [{"member": "cell 1, site 124, In 5 (3 O)", "note": "Its form leaves a lasting rearrangement of the film. Its form is of a sort that in HSE06 is almost never as stable as charge +1, except in Ga-rich films with no In.", "r²SCAN": -0.33, "HSE06": -0.36}, {"member": "cell 1, site 140, In 24 (5 O)", "note": "Its form is shallow in r²SCAN, and may ionise in a larger cell. Its form leaves a lasting rearrangement of the film. Its form is of a sort that in HSE06 is almost never as stable as charge +1, except in Ga-rich films with no In.", "r²SCAN": -0.7, "LAK": -0.72, "HSE06": -0.82}, {"member": "cell 1, site 163, In 2 (6 O)", "note": "Its form is of a sort that in HSE06 is almost never as stable as charge +1, except in Ga-rich films with no In.", "r²SCAN": -0.39, "LAK": -0.36}, {"member": "cell 1, site 163, In 21 (4 O)", "note": "Its form is of a sort that in HSE06 is almost never as stable as charge +1, except in Ga-rich films with no In.", "r²SCAN": -0.52, "LAK": -0.55, "HSE06": -0.56}, {"member": "cell 1, site 78, In 0 (5 O)", "note": "Its form is of a sort that in HSE06 is almost never as stable as charge +1, except in Ga-rich films with no In."}, {"member": "cell 1, site 78, In 6 (4 O)", "note": "Its form is of a sort that in HSE06 is almost never as stable as charge +1, except in Ga-rich films with no In.", "r²SCAN": -0.3, "LAK": -0.3, "HSE06": -0.33}, {"note": "Its form is of a sort that in HSE06 is almost never as stable as charge +1, except in Ga-rich films with no In.", "HSE06": -0.5}, {"note": "Its form is of a sort that in HSE06 is almost never as stable as charge +1, except in Ga-rich films with no In.", "LAK": -0.6}, {"member": "cell 2, site 105, In 24 (4 O)", "note": "Its form leaves a lasting rearrangement of the film. Its form is of a sort that in HSE06 is almost never as stable as charge +1, except in Ga-rich films with no In. Its form relaxes to another structure in HSE06.", "r²SCAN": -0.23, "LAK": -0.17, "HSE06": -0.3}, {"member": "cell 2, site 133, In 2 (4 O)", "note": "Its form is shallow in r²SCAN, and may ionise in a larger cell. Its form leaves a lasting rearrangement of the film. Its form is of a sort that in HSE06 is almost never as stable as charge +1, except in Ga-rich films with no In.", "r²SCAN": -0.56, "LAK": -0.56, "HSE06": -0.65}, {"member": "cell 2, site 133, In 26 (5 O)", "note": "Its form is shallow in r²SCAN, and may ionise in a larger cell. Its form leaves a lasting rearrangement of the film. Its form is of a sort that in HSE06 is almost never as stable as charge +1, except in Ga-rich films with no In.", "r²SCAN": -0.08, "LAK": -0.09, "HSE06": -0.14}, {"member": "cell 2, site 170, In 22 (4 O)", "note": "Its form leaves a lasting rearrangement of the film. Its form is of a sort that in HSE06 is almost never as stable as charge +1, except in Ga-rich films with no In.", "r²SCAN": -0.59, "LAK": -0.59, "HSE06": -0.63}, {"member": "cell 2, site 170, In 5 (5 O)", "note": "Its form leaves a lasting rearrangement of the film. Its form is of a sort that in HSE06 is almost never as stable as charge +1, except in Ga-rich films with no In.", "r²SCAN": -0.41, "HSE06": -0.46}, {"member": "cell 3, site 133, In 17 (4 O)", "note": "Its form is shallow in r²SCAN, and may ionise in a larger cell. Its form leaves a lasting rearrangement of the film. Its form is of a sort that in HSE06 is almost never as stable as charge +1, except in Ga-rich films with no In.", "r²SCAN": -0.76, "LAK": -0.78, "HSE06": -0.81}, {"member": "cell 3, site 133, In 22 (5 O)", "note": "Its form is shallow in r²SCAN, and may ionise in a larger cell. Its form leaves a lasting rearrangement of the film. Its form is of a sort that in HSE06 is almost never as stable as charge +1, except in Ga-rich films with no In.", "r²SCAN": -0.6, "LAK": -0.62, "HSE06": -0.66}, {"member": "cell 3, site 149, In 31 (4 O)", "note": "Its form is shallow in r²SCAN, and may ionise in a larger cell. Its form is of a sort that in HSE06 is almost never as stable as charge +1, except in Ga-rich films with no In.", "r²SCAN": -0.64, "LAK": -0.69, "HSE06": -0.72}, {"member": "cell 3, site 88, In 10 (3 O)", "note": "Its form leaves a lasting rearrangement of the film. Its form lies over another that a wider search found at its site. Its form is of a sort that in HSE06 is almost never as stable as charge +1, except in Ga-rich films with no In.", "r²SCAN": -0.58, "LAK": -0.62}, {"member": "cell 4, site 108, In 2 (3 O)", "note": "Its form leaves a lasting rearrangement of the film. Its form lies over another that a wider search found at its site. Its form is of a sort that in HSE06 is almost never as stable as charge +1, except in Ga-rich films with no In.", "r²SCAN": -0.5, "LAK": -0.51, "HSE06": -0.56}, {"member": "cell 4, site 131, In 23 (3 O)", "note": "Its form leaves a lasting rearrangement of the film. Its form is of a sort that in HSE06 is almost never as stable as charge +1, except in Ga-rich films with no In. Its form relaxes to another structure in HSE06.", "r²SCAN": -0.98, "LAK": -1.04, "HSE06": -1.05}, {"member": "cell 4, site 131, In 27 (5 O)", "note": "Its form leaves a lasting rearrangement of the film. Its form is of a sort that in HSE06 is almost never as stable as charge +1, except in Ga-rich films with no In. Its form relaxes to another structure in HSE06.", "r²SCAN": -0.64, "LAK": -0.69, "HSE06": -0.73}, {"member": "cell 4, site 163, In 23 (3 O)", "note": "Its form leaves a lasting rearrangement of the film. Its form is of a sort that in HSE06 is almost never as stable as charge +1, except in Ga-rich films with no In.", "r²SCAN": -0.79, "LAK": -0.83, "HSE06": -0.85}, {"member": "cell 4, site 91, In 30 (5 O)", "note": "Its form is shallow in r²SCAN, and may ionise in a larger cell. Its form leaves a lasting rearrangement of the film. Its form is of a sort that in HSE06 is almost never as stable as charge +1, except in Ga-rich films with no In.", "r²SCAN": -0.7, "LAK": -0.7, "HSE06": -0.78}, {"member": "cell 4, site 91, In 4 (5 O)", "note": "Its form is shallow in r²SCAN, and may ionise in a larger cell. Its form leaves a lasting rearrangement of the film. Its form is of a sort that in HSE06 is almost never as stable as charge +1, except in Ga-rich films with no In.", "r²SCAN": -0.65, "LAK": -0.67, "HSE06": -0.72}, {"member": "cell 5, site 122, In 15 (4 O)", "note": "Its form leaves a lasting rearrangement of the film. Its form is of a sort that in HSE06 is almost never as stable as charge +1, except in Ga-rich films with no In.", "r²SCAN": 0.03, "LAK": 0.01, "HSE06": 0.04}, {"member": "cell 5, site 122, In 25 (4 O)", "note": "Its form leaves a lasting rearrangement of the film. Its form is of a sort that in HSE06 is almost never as stable as charge +1, except in Ga-rich films with no In.", "r²SCAN": -0.06, "LAK": -0.06, "HSE06": -0.06}, {"member": "cell 5, site 125, In 9 (4 O)", "note": "Its form is shallow in r²SCAN, and may ionise in a larger cell. Its form leaves a lasting rearrangement of the film. Its form lies over another that a wider search found at its site. Its form is of a sort that in HSE06 is almost never as stable as charge +1, except in Ga-rich films with no In.", "r²SCAN": -0.58, "LAK": -0.57, "HSE06": -0.62}, {"member": "cell 5, site 135, In 30 (4 O)", "note": "Its form is shallow in r²SCAN, and may ionise in a larger cell. Its form leaves a lasting rearrangement of the film. Its form is of a sort that in HSE06 is almost never as stable as charge +1, except in Ga-rich films with no In.", "LAK": -0.4, "HSE06": -0.39}, {"member": "cell 5, site 135, In 9 (5 O)", "note": "Its form is shallow in r²SCAN, and may ionise in a larger cell. Its form leaves a lasting rearrangement of the film. Its form is of a sort that in HSE06 is almost never as stable as charge +1, except in Ga-rich films with no In.", "r²SCAN": -0.29, "LAK": -0.29, "HSE06": -0.34}, {"member": "cell 5, site 99, In 22 (4 O)", "note": "Its form leaves a lasting rearrangement of the film. Its form is of a sort that in HSE06 is almost never as stable as charge +1, except in Ga-rich films with no In.", "r²SCAN": -0.51, "LAK": -0.54, "HSE06": -0.54}, {"member": "cell 6, site 109, In 16 (4 O)", "note": "Its form leaves a lasting rearrangement of the film. Its form is of a sort that in HSE06 is almost never as stable as charge +1, except in Ga-rich films with no In.", "r²SCAN": -0.66, "LAK": -0.69, "HSE06": -0.7}, {"member": "cell 6, site 109, In 18 (4 O)", "note": "Its form leaves a lasting rearrangement of the film. Its form is of a sort that in HSE06 is almost never as stable as charge +1, except in Ga-rich films with no In.", "r²SCAN": -0.48, "LAK": -0.5, "HSE06": -0.52}, {"member": "cell 6, site 122, In 2 (4 O)", "note": "Its form is of a sort that in HSE06 is almost never as stable as charge +1, except in Ga-rich films with no In.", "r²SCAN": -0.18, "LAK": -0.15, "HSE06": -0.23}, {"member": "cell 6, site 76, In 26 (4 O)", "note": "Its form is of a sort that in HSE06 is almost never as stable as charge +1, except in Ga-rich films with no In.", "r²SCAN": -0.27, "HSE06": -0.31}, {"member": "cell 6, site 76, In 4 (3 O)", "note": "Its form is of a sort that in HSE06 is almost never as stable as charge +1, except in Ga-rich films with no In.", "r²SCAN": -0.48, "LAK": -0.53, "HSE06": -0.51}, {"member": "cell 6, site 79, In 34 (4 O)", "note": "Its form is of a sort that in HSE06 is almost never as stable as charge +1, except in Ga-rich films with no In.", "r²SCAN": -0.3, "LAK": -0.33, "HSE06": -0.33}, {"member": "cell 6, site 79, In 8 (4 O)", "note": "Its form is of a sort that in HSE06 is almost never as stable as charge +1, except in Ga-rich films with no In.", "HSE06": -0.29}, {"member": "cell 7, site 116, In 0 (3 O)", "note": "Its form leaves a lasting rearrangement of the film. Its form is of a sort that in HSE06 is almost never as stable as charge +1, except in Ga-rich films with no In.", "r²SCAN": -0.1, "LAK": -0.1, "HSE06": -0.11}, {"member": "cell 7, site 116, In 26 (5 O)", "note": "Its form leaves a lasting rearrangement of the film. Its form is of a sort that in HSE06 is almost never as stable as charge +1, except in Ga-rich films with no In.", "r²SCAN": -0.3, "LAK": -0.3}, {"member": "cell 7, site 133, In 1 (3 O)", "note": "Its form is shallow in r²SCAN, and may ionise in a larger cell. Its form is of a sort that in HSE06 is almost never as stable as charge +1, except in Ga-rich films with no In.", "r²SCAN": -1.0, "LAK": -0.98, "HSE06": -1.12}, {"member": "cell 7, site 74, In 21 (5 O)", "note": "Its form leaves a lasting rearrangement of the film. Its form is of a sort that in HSE06 is almost never as stable as charge +1, except in Ga-rich films with no In.", "r²SCAN": -0.04, "LAK": -0.04, "HSE06": -0.07}, {"member": "cell 7, site 74, In 6 (4 O)", "note": "Its form leaves a lasting rearrangement of the film. Its form is of a sort that in HSE06 is almost never as stable as charge +1, except in Ga-rich films with no In.", "r²SCAN": -0.28, "LAK": -0.28, "HSE06": -0.33}, {"member": "cell 7, site 87, In 10 (4 O)", "note": "Its form leaves a lasting rearrangement of the film. Its form is of a sort that in HSE06 is almost never as stable as charge +1, except in Ga-rich films with no In.", "r²SCAN": -0.07, "LAK": -0.05, "HSE06": -0.11}, {"member": "cell 8, site 169, In 19 (4 O)", "note": "Its form leaves a lasting rearrangement of the film. Its form lies over another that a wider search found at its site. Its form is of a sort that in HSE06 is almost never as stable as charge +1, except in Ga-rich films with no In.", "r²SCAN": -0.46, "LAK": -0.53, "HSE06": -0.48}, {"member": "cell 8, site 169, In 34 (4 O)", "note": "Its form leaves a lasting rearrangement of the film. Its form lies over another that a wider search found at its site. Its form is of a sort that in HSE06 is almost never as stable as charge +1, except in Ga-rich films with no In.", "LAK": -0.48, "HSE06": -0.46}, {"member": "cell 8, site 73, In 27 (4 O)", "note": "Its form leaves a lasting rearrangement of the film. Its form is of a sort that in HSE06 is almost never as stable as charge +1, except in Ga-rich films with no In.", "r²SCAN": 0.08, "LAK": 0.03, "HSE06": 0.09}, {"member": "cell 8, site 73, In 35 (4 O)", "note": "Its form leaves a lasting rearrangement of the film. Its form is of a sort that in HSE06 is almost never as stable as charge +1, except in Ga-rich films with no In.", "r²SCAN": -0.28, "LAK": -0.33, "HSE06": -0.29}, {"member": "cell 8, site 88, In 22 (2 O)", "note": "Its form is shallow in r²SCAN, and may ionise in a larger cell. Its form is of a sort that in HSE06 is almost never as stable as charge +1, except in Ga-rich films with no In."}]}, {"quantity": "the O 1s shift of a hydroxyl's O at charge −1 (with two electrons trapped on metals), with the hole, in eV", "methods_and_checks": ["Plane-wave PAW DFT in VASP 6.6.1, with the potentials In_d, Ga_d_GW, Zn, O and H, at 450 eV, in a periodic amorphous cell of about 72 metal atoms, made self-consistent at the one k-point (¼, ¼, ¼). Each run begins with a rough one in PBEsol, which in a charged cell gives a BRMIX warning, as it starts from neutral atoms. Every run is a single point at a structure that r²SCAN relaxed in our DFT code, in a cell that a learned potential had quenched. A defect's structure is a minimum from a search about one site. It needn't be the lowest there, nor its charge the stable one. The cell has one defect for about 100 O, and a uniform background cancels any charge. Its O are matched to the perfect film's by the least movement, which also names any vacant site, and a distance from the defect is from the nearest of that site and its H. r²SCAN and LAK are meta-GGAs, and HSE06 is a screened hybrid. A shift is a core electron's binding energy, as XPS sees it, less its element's mean in the perfect cell. An initial-state shift has no hole, and is that of the depth of r²SCAN's 1s level, for the metals too. A shift with the hole comes from the cost in total energy of taking an electron from one atom's O 1s, In 3d, Ga 2p or Zn 2p shell and out of the cell, while the valence electrons relax, without spin, and the atoms and the other core electrons are held. That cost less the 1s level's depth is set against its mean over eight O, or two atoms of that metal, drawn at random from the perfect cell, and the difference is added to the initial-state shift. A defect's cell is aligned with the perfect one on the levels of the half of the atoms that lie furthest from the defect. The atoms described are any hydroxyl's O, the nearest metal to any H on metal and, where electrons are trapped, the nearby metal or pair of metals whose spheres gain most s electrons in r²SCAN. Beside an H, those must also match the metals that hold the electrons in our DFT code. If that leaves no O or no metal, the most changed one is added, which is that within 4 Å whose 1s level the defect moves most, up or down. In, Ga and Zn count as bonded to O within 2.65, 2.35 and 2.5 Å, and to H within 2.45, 2.2 and 2.25, and H to O within 1.3. An initial-state shift can have the wrong sign beside a defect: in our first 450 or so defects, r²SCAN's hole added 0.4 to 1.0 eV at a hydroxyl, and took 0.3 to 1.0 eV from a metal with trapped electrons, 0.2 ± 0.1 from a hydride's metal and 0.1 ± 0.2 from an O beside a vacancy. Beside a charged defect that was alone, with no free carriers, the shifts would be roughly 0.2 eV higher for each positive charge and lower for each negative one, which can be 100% of them, and that isn't added. The few drawn atoms leave the zero of the shifts with a hole unsure by about 0.04 eV, or 8% of a shift of 0.5 eV. In five defects' cells, a cutoff of 600 eV or four k-points moved r²SCAN's shifts by at most 0.01 eV, or 2% of their mean size. Between gases, such shifts were within about 5% of those of PySCF with all electrons, though each metal had only two or three gases. No larger cell was tried, and no second code has repeated a film. Against hydroxyls' measured O 1s shifts in eight crystalline hydroxides and oxyhydroxides, r²SCAN's were 14% (0.16 eV) off on average, mostly too small, which passes our bar of 25%. LAK's and HSE06's were 12% off. In amorphous InGaZnO₄, ZnGa₂O₄ and ZnAl₂O₄, seven separations of O 1s from a metal's line, less the same in that metal's own oxide, were 92% (0.23 eV) off in r²SCAN, which misses that bar, though the sources themselves scatter by 0.1 to 0.3 eV. The shifts of metal–metal bonds in GaSe and InSe had the right sign and were 33% too small, but are too few for a test. No shift at a vacancy or a hydride was checked."], "members": [{"member": "cell 1, site 124, O 147 (InGa2)", "note": "Its form leaves a lasting rearrangement of the film. Its form is of a sort that in HSE06 is almost never as stable as charge +1, except in Ga-rich films with no In.", "r²SCAN": 1.07, "LAK": 1.19, "HSE06": 1.05}, {"member": "cell 1, site 140, O 140 (InGa2)", "note": "Its form is shallow in r²SCAN, and may ionise in a larger cell. Its form leaves a lasting rearrangement of the film. Its form is of a sort that in HSE06 is almost never as stable as charge +1, except in Ga-rich films with no In.", "r²SCAN": 0.84, "LAK": 0.94, "HSE06": 0.77}, {"member": "cell 1, site 163, O 75 (In3)", "note": "Its form is of a sort that in HSE06 is almost never as stable as charge +1, except in Ga-rich films with no In.", "r²SCAN": 1.05, "LAK": 1.19, "HSE06": 1.04}, {"member": "cell 1, site 78, O 78 (InGa)", "note": "Its form is of a sort that in HSE06 is almost never as stable as charge +1, except in Ga-rich films with no In.", "LAK": 0.51, "HSE06": 0.33}, {"note": "Its form is of a sort that in HSE06 is almost never as stable as charge +1, except in Ga-rich films with no In."}, {"note": "Its form leaves a lasting rearrangement of the film. Its form is of a sort that in HSE06 is almost never as stable as charge +1, except in Ga-rich films with no In. Its form relaxes to another structure in HSE06.", "r²SCAN": 2.22, "LAK": 2.34, "HSE06": 2.24}, {"member": "cell 2, site 133, O 135 (Ga2)", "note": "Its form is shallow in r²SCAN, and may ionise in a larger cell. Its form leaves a lasting rearrangement of the film. Its form is of a sort that in HSE06 is almost never as stable as charge +1, except in Ga-rich films with no In.", "r²SCAN": 1.01, "LAK": 1.1}, {"member": "cell 2, site 170, O 83 (In3)", "note": "Its form leaves a lasting rearrangement of the film. Its form is of a sort that in HSE06 is almost never as stable as charge +1, except in Ga-rich films with no In.", "r²SCAN": 0.41, "LAK": 0.52}, {"note": "Its form leaves a lasting rearrangement of the film. Its form is of a sort that in HSE06 is almost never as stable as charge +1, except in Ga-rich films with no In."}, {"member": "cell 3, site 133, O 155 (In2Ga)", "note": "Its form is shallow in r²SCAN, and may ionise in a larger cell. Its form leaves a lasting rearrangement of the film. Its form is of a sort that in HSE06 is almost never as stable as charge +1, except in Ga-rich films with no In.", "r²SCAN": 0.52, "LAK": 0.6, "HSE06": 0.46}, {"member": "cell 3, site 149, O 107 (In2)", "note": "Its form is shallow in r²SCAN, and may ionise in a larger cell. Its form is of a sort that in HSE06 is almost never as stable as charge +1, except in Ga-rich films with no In.", "LAK": 0.48, "HSE06": 0.36}, {"member": "cell 3, site 88, O 75 (In3Ga)", "note": "Its form leaves a lasting rearrangement of the film. Its form lies over another that a wider search found at its site. Its form is of a sort that in HSE06 is almost never as stable as charge +1, except in Ga-rich films with no In.", "r²SCAN": 0.65, "LAK": 0.74, "HSE06": 0.62}, {"member": "cell 4, site 108, O 142 (InGa2)", "note": "Its form leaves a lasting rearrangement of the film. Its form lies over another that a wider search found at its site. Its form is of a sort that in HSE06 is almost never as stable as charge +1, except in Ga-rich films with no In.", "LAK": 1.7, "HSE06": 1.59}, {"member": "cell 4, site 131, O 151 (In3)", "note": "Its form leaves a lasting rearrangement of the film. Its form is of a sort that in HSE06 is almost never as stable as charge +1, except in Ga-rich films with no In. Its form relaxes to another structure in HSE06.", "r²SCAN": 1.54, "LAK": 1.69, "HSE06": 1.55}, {"member": "cell 4, site 163, O 99 (InGa)", "note": "Its form leaves a lasting rearrangement of the film. Its form is of a sort that in HSE06 is almost never as stable as charge +1, except in Ga-rich films with no In.", "r²SCAN": 0.91, "HSE06": 0.91}, {"member": "cell 4, site 91, O 157 (In3)", "note": "Its form is shallow in r²SCAN, and may ionise in a larger cell. Its form leaves a lasting rearrangement of the film. Its form is of a sort that in HSE06 is almost never as stable as charge +1, except in Ga-rich films with no In.", "r²SCAN": 0.75, "LAK": 0.89, "HSE06": 0.72}, {"member": "cell 5, site 122, O 76 (In3)", "note": "Its form leaves a lasting rearrangement of the film. Its form is of a sort that in HSE06 is almost never as stable as charge +1, except in Ga-rich films with no In.", "r²SCAN": 1.71, "LAK": 1.83, "HSE06": 1.72}, {"member": "cell 5, site 125, O 149 (In2)", "note": "Its form is shallow in r²SCAN, and may ionise in a larger cell. Its form leaves a lasting rearrangement of the film. Its form lies over another that a wider search found at its site. Its form is of a sort that in HSE06 is almost never as stable as charge +1, except in Ga-rich films with no In.", "r²SCAN": 0.13, "LAK": 0.25, "HSE06": 0.08}, {"member": "cell 5, site 135, O 145 (In3)", "note": "Its form is shallow in r²SCAN, and may ionise in a larger cell. Its form leaves a lasting rearrangement of the film. Its form is of a sort that in HSE06 is almost never as stable as charge +1, except in Ga-rich films with no In.", "r²SCAN": 1.0, "LAK": 1.09, "HSE06": 0.98}, {"member": "cell 5, site 99, O 163 (InGa)", "note": "Its form leaves a lasting rearrangement of the film. Its form is of a sort that in HSE06 is almost never as stable as charge +1, except in Ga-rich films with no In.", "r²SCAN": 0.83, "LAK": 0.94, "HSE06": 0.82}, {"member": "cell 6, site 109, O 158 (InGa)", "note": "Its form leaves a lasting rearrangement of the film. Its form is of a sort that in HSE06 is almost never as stable as charge +1, except in Ga-rich films with no In.", "r²SCAN": 0.34}, {"member": "cell 6, site 122, O 101 (In2Ga)", "note": "Its form is of a sort that in HSE06 is almost never as stable as charge +1, except in Ga-rich films with no In.", "r²SCAN": 1.33, "LAK": 1.44, "HSE06": 1.32}, {"member": "cell 6, site 76, O 155 (Ga2)", "note": "Its form is of a sort that in HSE06 is almost never as stable as charge +1, except in Ga-rich films with no In.", "r²SCAN": 1.81, "LAK": 1.9, "HSE06": 1.83}, {"member": "cell 6, site 79, O 118 (In2Ga)", "note": "Its form is of a sort that in HSE06 is almost never as stable as charge +1, except in Ga-rich films with no In.", "r²SCAN": 1.21, "LAK": 1.32, "HSE06": 1.2}, {"member": "cell 7, site 116, O 96 (In3)", "note": "Its form leaves a lasting rearrangement of the film. Its form is of a sort that in HSE06 is almost never as stable as charge +1, except in Ga-rich films with no In.", "LAK": 0.76, "HSE06": 0.67}, {"member": "cell 7, site 133, O 178 (Ga2)", "note": "Its form is shallow in r²SCAN, and may ionise in a larger cell. Its form is of a sort that in HSE06 is almost never as stable as charge +1, except in Ga-rich films with no In.", "r²SCAN": 1.16, "LAK": 1.23, "HSE06": 1.12}, {"note": "Its form leaves a lasting rearrangement of the film. Its form is of a sort that in HSE06 is almost never as stable as charge +1, except in Ga-rich films with no In.", "r²SCAN": 1.79, "LAK": 1.94, "HSE06": 1.8}, {"member": "cell 7, site 87, O 87 (In2Ga)", "note": "Its form leaves a lasting rearrangement of the film. Its form is of a sort that in HSE06 is almost never as stable as charge +1, except in Ga-rich films with no In.", "r²SCAN": 0.85, "LAK": 0.97, "HSE06": 0.85}, {"note": "Its form is shallow in r²SCAN, and may ionise in a larger cell. Its form leaves a lasting rearrangement of the film. Its form is of a sort that in HSE06 is almost never as stable as charge +1, except in Ga-rich films with no In.", "r²SCAN": 0.7, "LAK": 0.8, "HSE06": 0.64}, {"member": "cell 8, site 169, O 150 (In2Ga)", "note": "Its form leaves a lasting rearrangement of the film. Its form lies over another that a wider search found at its site. Its form is of a sort that in HSE06 is almost never as stable as charge +1, except in Ga-rich films with no In."}, {"member": "cell 8, site 73, O 177 (InGa)", "note": "Its form leaves a lasting rearrangement of the film. Its form is of a sort that in HSE06 is almost never as stable as charge +1, except in Ga-rich films with no In.", "r²SCAN": 0.65, "LAK": 0.74}, {"member": "cell 8, site 88, O 95 (InGa)", "note": "Its form is shallow in r²SCAN, and may ionise in a larger cell. Its form is of a sort that in HSE06 is almost never as stable as charge +1, except in Ga-rich films with no In."}]}, {"quantity": "the O 1s shift of a hydroxyl's O at charge +1, with the hole, in eV", "methods_and_checks": ["Plane-wave PAW DFT in VASP 6.6.1, with the potentials In_d, Ga_d_GW, Zn, O and H, at 450 eV, in a periodic amorphous cell of about 72 metal atoms, made self-consistent at the one k-point (¼, ¼, ¼). Each run begins with a rough one in PBEsol, which in a charged cell gives a BRMIX warning, as it starts from neutral atoms. Every run is a single point at a structure that r²SCAN relaxed in our DFT code, in a cell that a learned potential had quenched. A defect's structure is a minimum from a search about one site. It needn't be the lowest there, nor its charge the stable one. The cell has one defect for about 100 O, and a uniform background cancels any charge. Its O are matched to the perfect film's by the least movement, which also names any vacant site, and a distance from the defect is from the nearest of that site and its H. r²SCAN and LAK are meta-GGAs, and HSE06 is a screened hybrid. A shift is a core electron's binding energy, as XPS sees it, less its element's mean in the perfect cell. An initial-state shift has no hole, and is that of the depth of r²SCAN's 1s level, for the metals too. A shift with the hole comes from the cost in total energy of taking an electron from one atom's O 1s, In 3d, Ga 2p or Zn 2p shell and out of the cell, while the valence electrons relax, without spin, and the atoms and the other core electrons are held. That cost less the 1s level's depth is set against its mean over eight O, or two atoms of that metal, drawn at random from the perfect cell, and the difference is added to the initial-state shift. A defect's cell is aligned with the perfect one on the levels of the half of the atoms that lie furthest from the defect. The atoms described are any hydroxyl's O, the nearest metal to any H on metal and, where electrons are trapped, the nearby metal or pair of metals whose spheres gain most s electrons in r²SCAN. Beside an H, those must also match the metals that hold the electrons in our DFT code. If that leaves no O or no metal, the most changed one is added, which is that within 4 Å whose 1s level the defect moves most, up or down. In, Ga and Zn count as bonded to O within 2.65, 2.35 and 2.5 Å, and to H within 2.45, 2.2 and 2.25, and H to O within 1.3. An initial-state shift can have the wrong sign beside a defect: in our first 450 or so defects, r²SCAN's hole added 0.4 to 1.0 eV at a hydroxyl, and took 0.3 to 1.0 eV from a metal with trapped electrons, 0.2 ± 0.1 from a hydride's metal and 0.1 ± 0.2 from an O beside a vacancy. Beside a charged defect that was alone, with no free carriers, the shifts would be roughly 0.2 eV higher for each positive charge and lower for each negative one, which can be 100% of them, and that isn't added. The few drawn atoms leave the zero of the shifts with a hole unsure by about 0.04 eV, or 8% of a shift of 0.5 eV. In five defects' cells, a cutoff of 600 eV or four k-points moved r²SCAN's shifts by at most 0.01 eV, or 2% of their mean size. Between gases, such shifts were within about 5% of those of PySCF with all electrons, though each metal had only two or three gases. No larger cell was tried, and no second code has repeated a film. Against hydroxyls' measured O 1s shifts in eight crystalline hydroxides and oxyhydroxides, r²SCAN's were 14% (0.16 eV) off on average, mostly too small, which passes our bar of 25%. LAK's and HSE06's were 12% off. In amorphous InGaZnO₄, ZnGa₂O₄ and ZnAl₂O₄, seven separations of O 1s from a metal's line, less the same in that metal's own oxide, were 92% (0.23 eV) off in r²SCAN, which misses that bar, though the sources themselves scatter by 0.1 to 0.3 eV. The shifts of metal–metal bonds in GaSe and InSe had the right sign and were 33% too small, but are too few for a test. No shift at a vacancy or a hydride was checked."], "members": [{"member": "cell 1, site 124, O 165 (InGa)", "r²SCAN": 1.12, "LAK": 1.24, "HSE06": 1.12}, {"member": "cell 1, site 140, O 103 (InGa2)", "note": "Its form lies over another that a wider search found at its site.", "r²SCAN": 1.42, "LAK": 1.51, "HSE06": 1.42}, {"member": "cell 1, site 163, O 75 (In3)", "r²SCAN": 1.15, "LAK": 1.3, "HSE06": 1.15}, {"member": "cell 1, site 78, O 130 (InGa)", "note": "Its form lies over another that a wider search found at its site.", "r²SCAN": 1.67, "LAK": 1.83, "HSE06": 1.7}, {"r²SCAN": 1.17, "LAK": 1.27, "HSE06": 1.16}, {"member": "cell 2, site 105, O 151 (In2Ga)", "r²SCAN": 1.74, "LAK": 1.85, "HSE06": 1.74}, {"member": "cell 2, site 133, O 135 (In2)", "r²SCAN": 0.78, "LAK": 0.91, "HSE06": 0.78}, {"member": "cell 2, site 170, O 134 (In2Ga)", "r²SCAN": 1.45, "LAK": 1.55, "HSE06": 1.47}, {"r²SCAN": 1.37, "LAK": 1.51, "HSE06": 1.37}, {"member": "cell 3, site 133, O 155 (In2)", "r²SCAN": 1.03, "LAK": 1.17, "HSE06": 1.03}, {"member": "cell 3, site 149, O 107 (InGa)", "note": "Its form leaves a lasting rearrangement of the film.", "r²SCAN": 1.06, "LAK": 1.17, "HSE06": 1.06}, {"member": "cell 3, site 88, O 164 (InGa)", "note": "Its form leaves a lasting rearrangement of the film. Its form lies over another that a wider search found at its site.", "r²SCAN": 0.53, "LAK": 0.66, "HSE06": 0.5}, {"member": "cell 4, site 108, O 120 (In2Ga)", "r²SCAN": 2.12, "LAK": 2.25, "HSE06": 2.13}, {"member": "cell 4, site 131, O 151 (In3)", "note": "Its form leaves a lasting rearrangement of the film.", "r²SCAN": 1.39, "LAK": 1.54, "HSE06": 1.39}, {"member": "cell 4, site 163, O 82 (In2)", "r²SCAN": 1.3, "LAK": 1.44, "HSE06": 1.34}, {"member": "cell 4, site 91, O 166 (In3)", "note": "Its form leaves a lasting rearrangement of the film.", "r²SCAN": 1.69, "LAK": 1.85, "HSE06": 1.72}, {"member": "cell 5, site 122, O 86 (In2Ga)", "r²SCAN": 1.31, "LAK": 1.42, "HSE06": 1.3}, {"member": "cell 5, site 125, O 169 (In2Ga)", "r²SCAN": 1.57, "LAK": 1.69, "HSE06": 1.59}, {"member": "cell 5, site 135, O 145 (In3)", "r²SCAN": 1.42, "LAK": 1.54, "HSE06": 1.44}, {"member": "cell 5, site 99, O 150 (InGa2)", "note": "Its form leaves a lasting rearrangement of the film.", "r²SCAN": 1.48, "LAK": 1.59}, {"member": "cell 6, site 109, O 89 (In2)", "r²SCAN": 1.18, "LAK": 1.32, "HSE06": 1.18}, {"member": "cell 6, site 122, O 101 (In2Ga)", "r²SCAN": 1.35, "LAK": 1.46, "HSE06": 1.35}, {"member": "cell 6, site 76, O 84 (InGa)", "note": "Its form leaves a lasting rearrangement of the film.", "r²SCAN": 1.76, "LAK": 1.87, "HSE06": 1.78}, {"member": "cell 6, site 79, O 169 (InGa)", "note": "Its form leaves a lasting rearrangement of the film.", "r²SCAN": 1.36, "LAK": 1.46, "HSE06": 1.37}, {"member": "cell 7, site 116, O 168 (InGa)", "note": "Its form leaves a lasting rearrangement of the film.", "r²SCAN": 1.18, "LAK": 1.31, "HSE06": 1.19}, {"member": "cell 7, site 133, O 178 (InGa)", "LAK": 1.74, "HSE06": 1.63}, {"member": "cell 7, site 74, O 97 (In2)", "r²SCAN": 1.15, "LAK": 1.28, "HSE06": 1.17}, {"member": "cell 7, site 87, O 99 (Ga2)", "r²SCAN": 1.85, "LAK": 1.99, "HSE06": 1.87}, {"member": "cell 8, site 135, O 106 (Ga2)", "r²SCAN": 2.05, "LAK": 2.18, "HSE06": 2.08}, {"member": "cell 8, site 169, O 169 (In2Ga)", "r²SCAN": 0.79, "LAK": 0.84, "HSE06": 0.79}, {"member": "cell 8, site 73, O 177 (In3)", "note": "Its form leaves a lasting rearrangement of the film.", "LAK": 1.81, "HSE06": 1.7}, {"member": "cell 8, site 88, O 146 (InGa)", "LAK": 1.04, "HSE06": 0.91}]}, {"quantity": "the O 1s shift of the most changed O within 4 Å at charge −1, with the hole, in eV", "methods_and_checks": ["Plane-wave PAW DFT in VASP 6.6.1, with the potentials In_d, Ga_d_GW, Zn, O and H, at 450 eV, in a periodic amorphous cell of about 72 metal atoms, made self-consistent at the one k-point (¼, ¼, ¼). Each run begins with a rough one in PBEsol, which in a charged cell gives a BRMIX warning, as it starts from neutral atoms. Every run is a single point at a structure that r²SCAN relaxed in our DFT code, in a cell that a learned potential had quenched. A defect's structure is a minimum from a search about one site. It needn't be the lowest there, nor its charge the stable one. The cell has one defect for about 100 O, and a uniform background cancels any charge. Its O are matched to the perfect film's by the least movement, which also names any vacant site, and a distance from the defect is from the nearest of that site and its H. r²SCAN and LAK are meta-GGAs, and HSE06 is a screened hybrid. A shift is a core electron's binding energy, as XPS sees it, less its element's mean in the perfect cell. An initial-state shift has no hole, and is that of the depth of r²SCAN's 1s level, for the metals too. A shift with the hole comes from the cost in total energy of taking an electron from one atom's O 1s, In 3d, Ga 2p or Zn 2p shell and out of the cell, while the valence electrons relax, without spin, and the atoms and the other core electrons are held. That cost less the 1s level's depth is set against its mean over eight O, or two atoms of that metal, drawn at random from the perfect cell, and the difference is added to the initial-state shift. A defect's cell is aligned with the perfect one on the levels of the half of the atoms that lie furthest from the defect. The atoms described are any hydroxyl's O, the nearest metal to any H on metal and, where electrons are trapped, the nearby metal or pair of metals whose spheres gain most s electrons in r²SCAN. Beside an H, those must also match the metals that hold the electrons in our DFT code. If that leaves no O or no metal, the most changed one is added, which is that within 4 Å whose 1s level the defect moves most, up or down. In, Ga and Zn count as bonded to O within 2.65, 2.35 and 2.5 Å, and to H within 2.45, 2.2 and 2.25, and H to O within 1.3. An initial-state shift can have the wrong sign beside a defect: in our first 450 or so defects, r²SCAN's hole added 0.4 to 1.0 eV at a hydroxyl, and took 0.3 to 1.0 eV from a metal with trapped electrons, 0.2 ± 0.1 from a hydride's metal and 0.1 ± 0.2 from an O beside a vacancy. Beside a charged defect that was alone, with no free carriers, the shifts would be roughly 0.2 eV higher for each positive charge and lower for each negative one, which can be 100% of them, and that isn't added. The few drawn atoms leave the zero of the shifts with a hole unsure by about 0.04 eV, or 8% of a shift of 0.5 eV. In five defects' cells, a cutoff of 600 eV or four k-points moved r²SCAN's shifts by at most 0.01 eV, or 2% of their mean size. Between gases, such shifts were within about 5% of those of PySCF with all electrons, though each metal had only two or three gases. No larger cell was tried, and no second code has repeated a film. Against hydroxyls' measured O 1s shifts in eight crystalline hydroxides and oxyhydroxides, r²SCAN's were 14% (0.16 eV) off on average, mostly too small, which passes our bar of 25%. LAK's and HSE06's were 12% off. In amorphous InGaZnO₄, ZnGa₂O₄ and ZnAl₂O₄, seven separations of O 1s from a metal's line, less the same in that metal's own oxide, were 92% (0.23 eV) off in r²SCAN, which misses that bar, though the sources themselves scatter by 0.1 to 0.3 eV. The shifts of metal–metal bonds in GaSe and InSe had the right sign and were 33% too small, but are too few for a test. No shift at a vacancy or a hydride was checked."], "members": [{"member": "cell 1, site 124, O 176 (In2Ga)", "note": "Its form is of a sort that usually isn't the lowest at this charge.", "r²SCAN": -0.29, "LAK": -0.33, "HSE06": -0.29}, {"member": "cell 1, site 140, O 175 (InGa2)", "note": "Its form leaves a lasting rearrangement of the film. Its form is of a sort that usually isn't the lowest at this charge.", "r²SCAN": -0.28, "LAK": -0.3, "HSE06": -0.3}, {"member": "cell 1, site 163, O 100 (In2Ga2)", "note": "Its form leaves a lasting rearrangement of the film. Its form is of a sort that usually isn't the lowest at this charge.", "r²SCAN": -0.28, "LAK": -0.29, "HSE06": -0.29}, {"member": "cell 1, site 78, O 131 (In3Ga)", "note": "Its form is of a sort that usually isn't the lowest at this charge.", "r²SCAN": -0.27, "LAK": -0.3}, {"note": "Its form is of a sort that usually isn't the lowest at this charge.", "r²SCAN": -0.67, "HSE06": -0.71}, {"note": "Its form is of a sort that usually isn't the lowest at this charge.", "LAK": -0.7, "HSE06": -0.71}, {"member": "cell 2, site 133, O 133 (In2Ga)", "note": "Its form is of a sort that usually isn't the lowest at this charge.", "r²SCAN": -0.39, "LAK": -0.4, "HSE06": -0.41}, {"member": "cell 2, site 170, O 107 (InGa2)", "note": "Its form is of a sort that usually isn't the lowest at this charge.", "r²SCAN": 0.33, "HSE06": 0.34}, {"note": "Its form is of a sort that usually isn't the lowest at this charge.", "r²SCAN": 0.22, "LAK": 0.22, "HSE06": 0.22}, {"member": "cell 3, site 133, O 156 (In2Ga)", "note": "Its form is of a sort that usually isn't the lowest at this charge.", "LAK": -0.46, "HSE06": -0.47}, {"member": "cell 3, site 149, O 97 (In2Ga2)", "note": "Its form leaves a lasting rearrangement of the film. Its form is of a sort that usually isn't the lowest at this charge.", "r²SCAN": 0.17, "LAK": 0.18, "HSE06": 0.15}, {"member": "cell 3, site 88, O 163 (InGa2)", "note": "Its form leaves a lasting rearrangement of the film. Its form is of a sort that usually isn't the lowest at this charge.", "r²SCAN": -0.21, "LAK": -0.22, "HSE06": -0.23}, {"member": "cell 4, site 108, O 118 (In3Ga)", "note": "Its form is of a sort that usually isn't the lowest at this charge.", "r²SCAN": -0.78, "LAK": -0.81, "HSE06": -0.8}, {"member": "cell 4, site 131, O 150 (In2Ga)", "note": "Its form is of a sort that usually isn't the lowest at this charge.", "r²SCAN": -0.28, "LAK": -0.3, "HSE06": -0.29}, {"member": "cell 4, site 163, O 149 (InGa2)", "note": "Its form leaves a lasting rearrangement of the film. Its form is of a sort that usually isn't the lowest at this charge.", "r²SCAN": 0.58, "LAK": 0.59, "HSE06": 0.59}, {"member": "cell 4, site 91, O 170 (InGa3)", "note": "Its form is of a sort that usually isn't the lowest at this charge.", "r²SCAN": 0.19, "LAK": 0.19, "HSE06": 0.19}, {"member": "cell 5, site 122, O 84 (Ga3)", "note": "Its form is of a sort that usually isn't the lowest at this charge.", "r²SCAN": 0.03, "LAK": 0.02, "HSE06": 0.02}, {"member": "cell 5, site 125, O 169 (In3Ga)", "note": "Its form leaves a lasting rearrangement of the film. Its form is of a sort that usually isn't the lowest at this charge.", "r²SCAN": -0.04, "LAK": -0.03, "HSE06": -0.04}, {"member": "cell 5, site 135, O 168 (Ga3)", "note": "Its form is of a sort that usually isn't the lowest at this charge.", "r²SCAN": 0.31, "LAK": 0.3, "HSE06": 0.31}, {"note": "Its form is of a sort that usually isn't the lowest at this charge.", "r²SCAN": -0.6, "LAK": -0.62, "HSE06": -0.63}, {"member": "cell 6, site 109, O 77 (In3Ga)", "note": "Its form leaves a lasting rearrangement of the film. Its form is of a sort that usually isn't the lowest at this charge.", "r²SCAN": -0.67, "LAK": -0.71}, {"member": "cell 6, site 122, O 103 (In2Ga2)", "note": "Its form leaves a lasting rearrangement of the film. Its form is of a sort that usually isn't the lowest at this charge.", "r²SCAN": -0.06, "LAK": -0.07, "HSE06": -0.09}, {"member": "cell 6, site 76, O 84 (InGa2)", "note": "Its form is of a sort that usually isn't the lowest at this charge.", "r²SCAN": -0.6, "LAK": -0.62, "HSE06": -0.64}, {"member": "cell 6, site 79, O 79 (In3)", "note": "Its form is of a sort that usually isn't the lowest at this charge.", "r²SCAN": -0.24, "LAK": -0.27, "HSE06": -0.22}, {"member": "cell 7, site 116, O 137 (In2Ga)", "note": "Its form is of a sort that usually isn't the lowest at this charge.", "r²SCAN": 0.1, "LAK": 0.08, "HSE06": 0.1}, {"member": "cell 7, site 133, O 133 (In3Ga)", "note": "Its form is of a sort that usually isn't the lowest at this charge.", "r²SCAN": -0.13, "LAK": -0.14, "HSE06": -0.11}, {"member": "cell 7, site 74, O 124 (InGa2)", "note": "Its form is of a sort that usually isn't the lowest at this charge.", "r²SCAN": -0.08, "LAK": -0.09, "HSE06": -0.08}, {"member": "cell 7, site 87, O 99 (InGa2)", "note": "Its form leaves a lasting rearrangement of the film. Its form is of a sort that usually isn't the lowest at this charge.", "LAK": -0.4, "HSE06": -0.4}, {"member": "cell 8, site 135, O 135 (InGa2)", "note": "Its form is of a sort that usually isn't the lowest at this charge.", "r²SCAN": -0.53, "LAK": -0.56, "HSE06": -0.56}, {"member": "cell 8, site 169, O 78 (InGa2)", "note": "Its form is of a sort that usually isn't the lowest at this charge.", "r²SCAN": -0.66, "LAK": -0.69}, {"member": "cell 8, site 73, O 84 (Ga3)", "note": "Its form is of a sort that usually isn't the lowest at this charge.", "r²SCAN": 0.36, "LAK": 0.36, "HSE06": 0.34}, {"member": "cell 8, site 88, O 120 (In2Ga2)", "note": "Its form leaves a lasting rearrangement of the film. Its form is of a sort that usually isn't the lowest at this charge.", "r²SCAN": 0.51, "LAK": 0.52, "HSE06": 0.52}]}, {"quantity": "the In 3d shift of the most changed metal within 4 Å at charge +1, with the hole, in eV", "methods_and_checks": ["Plane-wave PAW DFT in VASP 6.6.1, with the potentials In_d, Ga_d_GW, Zn, O and H, at 450 eV, in a periodic amorphous cell of about 72 metal atoms, made self-consistent at the one k-point (¼, ¼, ¼). Each run begins with a rough one in PBEsol, which in a charged cell gives a BRMIX warning, as it starts from neutral atoms. Every run is a single point at a structure that r²SCAN relaxed in our DFT code, in a cell that a learned potential had quenched. A defect's structure is a minimum from a search about one site. It needn't be the lowest there, nor its charge the stable one. The cell has one defect for about 100 O, and a uniform background cancels any charge. Its O are matched to the perfect film's by the least movement, which also names any vacant site, and a distance from the defect is from the nearest of that site and its H. r²SCAN and LAK are meta-GGAs, and HSE06 is a screened hybrid. A shift is a core electron's binding energy, as XPS sees it, less its element's mean in the perfect cell. An initial-state shift has no hole, and is that of the depth of r²SCAN's 1s level, for the metals too. A shift with the hole comes from the cost in total energy of taking an electron from one atom's O 1s, In 3d, Ga 2p or Zn 2p shell and out of the cell, while the valence electrons relax, without spin, and the atoms and the other core electrons are held. That cost less the 1s level's depth is set against its mean over eight O, or two atoms of that metal, drawn at random from the perfect cell, and the difference is added to the initial-state shift. A defect's cell is aligned with the perfect one on the levels of the half of the atoms that lie furthest from the defect. The atoms described are any hydroxyl's O, the nearest metal to any H on metal and, where electrons are trapped, the nearby metal or pair of metals whose spheres gain most s electrons in r²SCAN. Beside an H, those must also match the metals that hold the electrons in our DFT code. If that leaves no O or no metal, the most changed one is added, which is that within 4 Å whose 1s level the defect moves most, up or down. In, Ga and Zn count as bonded to O within 2.65, 2.35 and 2.5 Å, and to H within 2.45, 2.2 and 2.25, and H to O within 1.3. An initial-state shift can have the wrong sign beside a defect: in our first 450 or so defects, r²SCAN's hole added 0.4 to 1.0 eV at a hydroxyl, and took 0.3 to 1.0 eV from a metal with trapped electrons, 0.2 ± 0.1 from a hydride's metal and 0.1 ± 0.2 from an O beside a vacancy. Beside a charged defect that was alone, with no free carriers, the shifts would be roughly 0.2 eV higher for each positive charge and lower for each negative one, which can be 100% of them, and that isn't added. The few drawn atoms leave the zero of the shifts with a hole unsure by about 0.04 eV, or 8% of a shift of 0.5 eV. In five defects' cells, a cutoff of 600 eV or four k-points moved r²SCAN's shifts by at most 0.01 eV, or 2% of their mean size. Between gases, such shifts were within about 5% of those of PySCF with all electrons, though each metal had only two or three gases. No larger cell was tried, and no second code has repeated a film. Against hydroxyls' measured O 1s shifts in eight crystalline hydroxides and oxyhydroxides, r²SCAN's were 14% (0.16 eV) off on average, mostly too small, which passes our bar of 25%. LAK's and HSE06's were 12% off. In amorphous InGaZnO₄, ZnGa₂O₄ and ZnAl₂O₄, seven separations of O 1s from a metal's line, less the same in that metal's own oxide, were 92% (0.23 eV) off in r²SCAN, which misses that bar, though the sources themselves scatter by 0.1 to 0.3 eV. The shifts of metal–metal bonds in GaSe and InSe had the right sign and were 33% too small, but are too few for a test. No shift at a vacancy or a hydride was checked."], "members": [{"member": "cell 1, site 140, In 19 (6 O)", "note": "Its form lies over another that a wider search found at its site.", "r²SCAN": 0.0, "LAK": 0.03, "HSE06": 0.0}, {"member": "cell 1, site 163, In 7 (5 O)", "r²SCAN": 0.4, "LAK": 0.41, "HSE06": 0.42}, {"member": "cell 1, site 78, In 9 (5 O)", "note": "Its form lies over another that a wider search found at its site.", "r²SCAN": 0.73, "LAK": 0.77, "HSE06": 0.78}, {"member": "cell 2, site 133, In 19 (5 O)", "r²SCAN": 0.2, "LAK": 0.23, "HSE06": 0.19}, {"member": "cell 2, site 170, In 13 (5 O)", "r²SCAN": 0.42, "LAK": 0.42, "HSE06": 0.46}, {"member": "cell 3, site 133, In 17 (5 O)", "LAK": 0.28, "HSE06": 0.28}, {"member": "cell 3, site 149, In 19 (5 O)", "note": "Its form leaves a lasting rearrangement of the film.", "r²SCAN": 0.53, "LAK": 0.54, "HSE06": 0.57}, {"member": "cell 4, site 131, In 9 (5 O)", "note": "Its form leaves a lasting rearrangement of the film.", "r²SCAN": 0.41, "HSE06": 0.4}, {"member": "cell 4, site 163, In 23 (4 O)", "r²SCAN": 0.19, "LAK": 0.15, "HSE06": 0.23}, {"member": "cell 4, site 91, In 22 (5 O)", "note": "Its form leaves a lasting rearrangement of the film.", "r²SCAN": 0.71, "LAK": 0.74, "HSE06": 0.74}, {"member": "cell 5, site 122, In 11 (6 O)", "LAK": -0.33, "HSE06": -0.31}, {"member": "cell 5, site 135, In 17 (5 O)", "r²SCAN": 0.13, "LAK": 0.12, "HSE06": 0.18}, {"member": "cell 5, site 99, In 14 (6 O)", "note": "Its form leaves a lasting rearrangement of the film."}, {"member": "cell 6, site 109, In 18 (5 O)", "r²SCAN": -0.02, "LAK": -0.02, "HSE06": -0.02}, {"member": "cell 6, site 79, In 35 (5 O)", "note": "Its form leaves a lasting rearrangement of the film.", "r²SCAN": 0.42, "LAK": 0.42}, {"member": "cell 7, site 116, In 12 (6 O)", "note": "Its form leaves a lasting rearrangement of the film.", "r²SCAN": 0.46, "LAK": 0.5, "HSE06": 0.47}, {"member": "cell 7, site 133, In 27 (6 O)", "r²SCAN": 0.17, "LAK": 0.19, "HSE06": 0.16}, {"member": "cell 7, site 74, In 21 (5 O)", "r²SCAN": 0.34}, {"member": "cell 8, site 73, In 35 (5 O)", "note": "Its form leaves a lasting rearrangement of the film.", "LAK": 0.27}]}, {"quantity": "the In 3d shift of the nearest metal to an H on metal at charge −1, with the hole, in eV", "methods_and_checks": ["Plane-wave PAW DFT in VASP 6.6.1, with the potentials In_d, Ga_d_GW, Zn, O and H, at 450 eV, in a periodic amorphous cell of about 72 metal atoms, made self-consistent at the one k-point (¼, ¼, ¼). Each run begins with a rough one in PBEsol, which in a charged cell gives a BRMIX warning, as it starts from neutral atoms. Every run is a single point at a structure that r²SCAN relaxed in our DFT code, in a cell that a learned potential had quenched. A defect's structure is a minimum from a search about one site. It needn't be the lowest there, nor its charge the stable one. The cell has one defect for about 100 O, and a uniform background cancels any charge. Its O are matched to the perfect film's by the least movement, which also names any vacant site, and a distance from the defect is from the nearest of that site and its H. r²SCAN and LAK are meta-GGAs, and HSE06 is a screened hybrid. A shift is a core electron's binding energy, as XPS sees it, less its element's mean in the perfect cell. An initial-state shift has no hole, and is that of the depth of r²SCAN's 1s level, for the metals too. A shift with the hole comes from the cost in total energy of taking an electron from one atom's O 1s, In 3d, Ga 2p or Zn 2p shell and out of the cell, while the valence electrons relax, without spin, and the atoms and the other core electrons are held. That cost less the 1s level's depth is set against its mean over eight O, or two atoms of that metal, drawn at random from the perfect cell, and the difference is added to the initial-state shift. A defect's cell is aligned with the perfect one on the levels of the half of the atoms that lie furthest from the defect. The atoms described are any hydroxyl's O, the nearest metal to any H on metal and, where electrons are trapped, the nearby metal or pair of metals whose spheres gain most s electrons in r²SCAN. Beside an H, those must also match the metals that hold the electrons in our DFT code. If that leaves no O or no metal, the most changed one is added, which is that within 4 Å whose 1s level the defect moves most, up or down. In, Ga and Zn count as bonded to O within 2.65, 2.35 and 2.5 Å, and to H within 2.45, 2.2 and 2.25, and H to O within 1.3. An initial-state shift can have the wrong sign beside a defect: in our first 450 or so defects, r²SCAN's hole added 0.4 to 1.0 eV at a hydroxyl, and took 0.3 to 1.0 eV from a metal with trapped electrons, 0.2 ± 0.1 from a hydride's metal and 0.1 ± 0.2 from an O beside a vacancy. Beside a charged defect that was alone, with no free carriers, the shifts would be roughly 0.2 eV higher for each positive charge and lower for each negative one, which can be 100% of them, and that isn't added. The few drawn atoms leave the zero of the shifts with a hole unsure by about 0.04 eV, or 8% of a shift of 0.5 eV. In five defects' cells, a cutoff of 600 eV or four k-points moved r²SCAN's shifts by at most 0.01 eV, or 2% of their mean size. Between gases, such shifts were within about 5% of those of PySCF with all electrons, though each metal had only two or three gases. No larger cell was tried, and no second code has repeated a film. Against hydroxyls' measured O 1s shifts in eight crystalline hydroxides and oxyhydroxides, r²SCAN's were 14% (0.16 eV) off on average, mostly too small, which passes our bar of 25%. LAK's and HSE06's were 12% off. In amorphous InGaZnO₄, ZnGa₂O₄ and ZnAl₂O₄, seven separations of O 1s from a metal's line, less the same in that metal's own oxide, were 92% (0.23 eV) off in r²SCAN, which misses that bar, though the sources themselves scatter by 0.1 to 0.3 eV. The shifts of metal–metal bonds in GaSe and InSe had the right sign and were 33% too small, but are too few for a test. No shift at a vacancy or a hydride was checked."], "members": [{"note": "Its form is of a sort that usually isn't the lowest at this charge.", "r²SCAN": -0.46, "HSE06": -0.51}, {"member": "cell 3, site 133, In 24 (4 O and 1 H)", "note": "Its form is of a sort that usually isn't the lowest at this charge.", "r²SCAN": -0.29, "LAK": -0.3, "HSE06": -0.31}, {"member": "cell 3, site 149, In 31 (4 O and 1 H)", "note": "Its form leaves a lasting rearrangement of the film. Its form is of a sort that usually isn't the lowest at this charge.", "r²SCAN": 0.15, "LAK": 0.15, "HSE06": 0.19}, {"member": "cell 4, site 131, In 29 (5 O and 1 H)", "note": "Its form is of a sort that usually isn't the lowest at this charge.", "r²SCAN": -0.77, "LAK": -0.8, "HSE06": -0.84}, {"member": "cell 4, site 163, In 23 (3 O and 1 H)", "note": "Its form leaves a lasting rearrangement of the film. Its form is of a sort that usually isn't the lowest at this charge.", "r²SCAN": -0.02, "LAK": -0.07, "HSE06": -0.01}, {"member": "cell 4, site 91, In 17 (5 O and 1 H)", "note": "Its form is of a sort that usually isn't the lowest at this charge.", "r²SCAN": -0.03, "LAK": 0.0, "HSE06": -0.06}, {"member": "cell 5, site 125, In 5 (5 O and 1 H)", "note": "Its form leaves a lasting rearrangement of the film. Its form is of a sort that usually isn't the lowest at this charge."}, {"member": "cell 6, site 122, In 30 (5 O and 1 H)", "note": "Its form leaves a lasting rearrangement of the film. Its form is of a sort that usually isn't the lowest at this charge.", "HSE06": -0.48}, {"member": "cell 6, site 76, In 27 (5 O and 1 H)", "note": "Its form is of a sort that usually isn't the lowest at this charge.", "r²SCAN": -0.67, "LAK": -0.67, "HSE06": -0.74}, {"member": "cell 6, site 79, In 34 (4 O and 1 H)", "note": "Its form is of a sort that usually isn't the lowest at this charge.", "r²SCAN": 0.01, "LAK": 0.01, "HSE06": 0.01}, {"member": "cell 7, site 116, In 15 (4 O and 1 H)", "note": "Its form is of a sort that usually isn't the lowest at this charge.", "r²SCAN": -0.36, "HSE06": -0.39}, {"member": "cell 7, site 133, In 1 (3 O and 1 H)", "note": "Its form is of a sort that usually isn't the lowest at this charge.", "r²SCAN": 0.34, "LAK": 0.34, "HSE06": 0.34}]}]}